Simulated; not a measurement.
{"series": "Quadrupole couplings: added H atoms in amorphous In–Ga–Zn oxide (In:Ga:Zn = 1:1:2)", "what_changes": "the site", "about": "These values are gathered from the members' own records, and the series may have further members that aren't given here. A pair of members is compared in the methods that have both. The methods disagree on it if two put it in opposite orders, each by more than any stated margin, and it's otherwise too close to tell if one is within that margin. Signs are counted likewise. A percentage is null where the mean size is within the margin. Agreement between methods doesn't show that they're right.", "quantities": [{"quantity": "the size of ⁷¹Ga's C_Q at the nearest metal to an H on metal at charge −1, in MHz", "methods_and_checks": ["Plane-wave PAW DFT in VASP 6.6.1, with the potentials In_d, Ga_d_GW, Zn, O and H, at 450 eV, in a periodic amorphous cell of about 72 metal atoms, made self-consistent at the one k-point (¼, ¼, ¼). Each run begins with a rough one in PBEsol, which in a charged cell gives a BRMIX warning, as it starts from neutral atoms. Every run is a single point at a structure that r²SCAN relaxed in our DFT code, in a cell that a learned potential had quenched. A defect's structure is a minimum from a search about one site. It needn't be the lowest there, nor its charge the stable one. The cell has one defect for about 100 O, and a uniform background cancels any charge. Its O are matched to the perfect film's by the least movement, which also names any vacant site, and a distance from the defect is from the nearest of that site and its H. r²SCAN and LAK are meta-GGAs, and HSE06 is a screened hybrid. A quadrupole coupling, as NMR sees it, is C_Q = eQV_zz/h, where V_zz is the largest principal value in size of the electric field gradient at the nucleus, with the atoms at rest and no spin. η is that tensor's asymmetry, from 0 to 1, and near 1 the sign of C_Q means little. Phys. 116, 1328, 2018), the last good to 8%. The cores are frozen, so their polarisation is left out. The atoms described are any H, any hydroxyl's O, the nearest metal to any H on metal and, where electrons are trapped, the nearby metal or pair of metals whose spheres gain most s electrons in r²SCAN. Beside an H, those must also match the metals that hold the electrons in our DFT code. If that leaves no O or no metal, the most changed one is added, which is that within 4 Å whose 1s level the defect moves most, up or down. In, Ga and Zn count as bonded to O within 2.65, 2.35 and 2.5 Å, and to H within 2.45, 2.2 and 2.25, and H to O within 1.3. Against PySCF's r²SCAN with all electrons in 11 small molecules, the gradients at In, Ga and Zn were on average 10 to 12% too small with the usual potentials, and 2 to 4% with semicore ones, which free the next s and p shells. With either they were about 4% too small at O, and 3% too large at H. In four cells of amorphous InGaZnO₄, semicore potentials raised In's by 10%, Ga's by 9% and Zn's by 4%. No value here is corrected for that. In five defects' cells with the usual potentials, a cutoff of 600 eV or four k-points moved an element's in r²SCAN by under 1% on average. No larger cell was tried, and no second code has repeated a film. Against seven measured couplings of Zn, Ga and O in crystalline oxides and hydroxides, r²SCAN's median miss was 20%, which misses our bar of 15%, LAK's 20% and HSE06's 18%. r²SCAN's were 20 to 26% too small at three Ga, 43% at the one Zn, and up to 17% too large at three O. With semicore potentials, which we tried afterwards, its median miss was 18%. We found none at In or H, or in a film."], "members": [{"note": "Its form is of a sort that usually isn't the lowest at this charge.", "r²SCAN": 16.1, "LAK": 16.0, "HSE06": 16.5}, {"member": "cell 1, site 132, Ga 18 (3 O and 1 H)", "note": "Its form leaves a lasting rearrangement of the film. Its form is of a sort that usually isn't the lowest at this charge.", "r²SCAN": 16.0, "LAK": 16.0, "HSE06": 16.2}, {"member": "cell 2, site 103, Ga 23 (4 O and 1 H)", "note": "Its form is of a sort that usually isn't the lowest at this charge.", "r²SCAN": 16.4, "LAK": 16.4, "HSE06": 16.8}, {"member": "cell 3, site 109, Ga 27 (3 O and 1 H)", "note": "Its form leaves a lasting rearrangement of the film. Its form is of a sort that usually isn't the lowest at this charge.", "r²SCAN": 17.3, "LAK": 17.2, "HSE06": 17.9}, {"member": "cell 5, site 159, Ga 26 (4 O and 1 H)", "note": "Its form is of a sort that usually isn't the lowest at this charge.", "r²SCAN": 15.4, "LAK": 15.7, "HSE06": 15.7}, {"member": "cell 5, site 81, Ga 18 (5 O and 1 H)", "note": "Its form is of a sort that usually isn't the lowest at this charge.", "r²SCAN": 22.0, "LAK": 22.4, "HSE06": 22.7}, {"member": "cell 6, site 156, Ga 33 (3 O and 1 H)", "note": "Its form is of a sort that usually isn't the lowest at this charge.", "r²SCAN": 19.6, "LAK": 19.6, "HSE06": 20.0}, {"member": "cell 8, site 130, Ga 28 (4 O and 1 H)", "note": "Its form is of a sort that usually isn't the lowest at this charge.", "r²SCAN": 18.6, "LAK": 18.6, "HSE06": 19.2}, {"member": "cell 8, site 79, Ga 20 (4 O and 1 H)", "note": "Its form leaves a lasting rearrangement of the film. Its form is of a sort that usually isn't the lowest at this charge.", "r²SCAN": 16.4, "LAK": 16.7, "HSE06": 17.0}], "agreement": {"margin": 0.2, "all methods": {"on_each_member's_sign": {"agree": 9, "disagree": 0}, "on_each_pair's_order": {"agree": 34, "disagree": 0, "too_close_to_tell": 2}}, "LAK against r²SCAN": {"on_each_member's_sign": {"agree": 9, "disagree": 0}, "on_each_pair's_order": {"agree": 34, "disagree": 0, "too_close_to_tell": 2}, "mean_difference": 0.0889, "mean_absolute_difference_as_percent_of_the_mean_size": 0.8, "mean_absolute_difference_in_changes_between_members_as_percent_of_their_mean_size": 8.8}, "HSE06 against r²SCAN": {"on_each_member's_sign": {"agree": 9, "disagree": 0}, "on_each_pair's_order": {"agree": 34, "disagree": 0, "too_close_to_tell": 2}, "mean_difference": 0.467, "mean_absolute_difference_as_percent_of_the_mean_size": 2.7, "mean_absolute_difference_in_changes_between_members_as_percent_of_their_mean_size": 8.1}}}, {"quantity": "the size of ⁷¹Ga's C_Q at a metal with a share of the trapped electrons at charge −1 (with two electrons trapped on metals), in MHz", "methods_and_checks": ["Plane-wave PAW DFT in VASP 6.6.1, with the potentials In_d, Ga_d_GW, Zn, O and H, at 450 eV, in a periodic amorphous cell of about 72 metal atoms, made self-consistent at the one k-point (¼, ¼, ¼). Each run begins with a rough one in PBEsol, which in a charged cell gives a BRMIX warning, as it starts from neutral atoms. Every run is a single point at a structure that r²SCAN relaxed in our DFT code, in a cell that a learned potential had quenched. A defect's structure is a minimum from a search about one site. It needn't be the lowest there, nor its charge the stable one. The cell has one defect for about 100 O, and a uniform background cancels any charge. Its O are matched to the perfect film's by the least movement, which also names any vacant site, and a distance from the defect is from the nearest of that site and its H. r²SCAN and LAK are meta-GGAs, and HSE06 is a screened hybrid. A quadrupole coupling, as NMR sees it, is C_Q = eQV_zz/h, where V_zz is the largest principal value in size of the electric field gradient at the nucleus, with the atoms at rest and no spin. η is that tensor's asymmetry, from 0 to 1, and near 1 the sign of C_Q means little. Phys. 116, 1328, 2018), the last good to 8%. The cores are frozen, so their polarisation is left out. The atoms described are any H, any hydroxyl's O, the nearest metal to any H on metal and, where electrons are trapped, the nearby metal or pair of metals whose spheres gain most s electrons in r²SCAN. Beside an H, those must also match the metals that hold the electrons in our DFT code. If that leaves no O or no metal, the most changed one is added, which is that within 4 Å whose 1s level the defect moves most, up or down. In, Ga and Zn count as bonded to O within 2.65, 2.35 and 2.5 Å, and to H within 2.45, 2.2 and 2.25, and H to O within 1.3. Against PySCF's r²SCAN with all electrons in 11 small molecules, the gradients at In, Ga and Zn were on average 10 to 12% too small with the usual potentials, and 2 to 4% with semicore ones, which free the next s and p shells. With either they were about 4% too small at O, and 3% too large at H. In four cells of amorphous InGaZnO₄, semicore potentials raised In's by 10%, Ga's by 9% and Zn's by 4%. No value here is corrected for that. In five defects' cells with the usual potentials, a cutoff of 600 eV or four k-points moved an element's in r²SCAN by under 1% on average. No larger cell was tried, and no second code has repeated a film. Against seven measured couplings of Zn, Ga and O in crystalline oxides and hydroxides, r²SCAN's median miss was 20%, which misses our bar of 15%, LAK's 20% and HSE06's 18%. r²SCAN's were 20 to 26% too small at three Ga, 43% at the one Zn, and up to 17% too large at three O. With semicore potentials, which we tried afterwards, its median miss was 18%. We found none at In or H, or in a film."], "members": [{"note": "Its form leaves a lasting rearrangement of the film. Its form is of a sort that in HSE06 is almost never as stable as charge +1, except in Ga-rich films with no In. Its form relaxes to another structure in HSE06.", "r²SCAN": 8.1, "LAK": 7.4, "HSE06": 8.4}, {"member": "cell 1, site 81, Ga 29 (3 O)", "note": "Its form is of a sort that in HSE06 is almost never as stable as charge +1, except in Ga-rich films with no In.", "LAK": 23.5, "HSE06": 23.3}, {"member": "cell 4, site 85, Ga 22 (3 O)", "note": "Its form leaves a lasting rearrangement of the film. Its form is of a sort that in HSE06 is almost never as stable as charge +1, except in Ga-rich films with no In.", "r²SCAN": 23.3, "LAK": 23.6, "HSE06": 24.2}, {"member": "cell 5, site 81, Ga 19 (3 O)", "note": "Its form is shallow in r²SCAN, and may ionise in a larger cell. Its form is of a sort that in HSE06 is almost never as stable as charge +1, except in Ga-rich films with no In.", "r²SCAN": 23.4, "LAK": 25.1, "HSE06": 25.3}, {"note": "Its form leaves a lasting rearrangement of the film. Its form is of a sort that in HSE06 is almost never as stable as charge +1, except in Ga-rich films with no In."}, {"member": "cell 7, site 125, Ga 27 (3 O)", "note": "Its form leaves a lasting rearrangement of the film. Its form is of a sort that in HSE06 is almost never as stable as charge +1, except in Ga-rich films with no In.", "r²SCAN": 22.3, "LAK": 23.2, "HSE06": 23.5}, {"member": "cell 7, site 89, Ga 29 (3 O)", "note": "Its form is shallow in r²SCAN, and may ionise in a larger cell. Its form leaves a lasting rearrangement of the film. Its form is of a sort that in HSE06 is almost never as stable as charge +1, except in Ga-rich films with no In.", "r²SCAN": 30.7, "LAK": 31.9, "HSE06": 32.2}, {"member": "cell 8, site 79, Ga 32 (3 O)", "note": "Its form leaves a lasting rearrangement of the film. Its form is of a sort that in HSE06 is almost never as stable as charge +1, except in Ga-rich films with no In.", "r²SCAN": 18.7, "LAK": 19.7, "HSE06": 19.7}]}, {"quantity": "the size of ²H's C_Q at an H on metal at charge −1, in MHz", "methods_and_checks": ["Plane-wave PAW DFT in VASP 6.6.1, with the potentials In_d, Ga_d_GW, Zn, O and H, at 450 eV, in a periodic amorphous cell of about 72 metal atoms, made self-consistent at the one k-point (¼, ¼, ¼). Each run begins with a rough one in PBEsol, which in a charged cell gives a BRMIX warning, as it starts from neutral atoms. Every run is a single point at a structure that r²SCAN relaxed in our DFT code, in a cell that a learned potential had quenched. A defect's structure is a minimum from a search about one site. It needn't be the lowest there, nor its charge the stable one. The cell has one defect for about 100 O, and a uniform background cancels any charge. Its O are matched to the perfect film's by the least movement, which also names any vacant site, and a distance from the defect is from the nearest of that site and its H. r²SCAN and LAK are meta-GGAs, and HSE06 is a screened hybrid. A quadrupole coupling, as NMR sees it, is C_Q = eQV_zz/h, where V_zz is the largest principal value in size of the electric field gradient at the nucleus, with the atoms at rest and no spin. η is that tensor's asymmetry, from 0 to 1, and near 1 the sign of C_Q means little. Phys. 116, 1328, 2018), the last good to 8%. The cores are frozen, so their polarisation is left out. The atoms described are any H, any hydroxyl's O, the nearest metal to any H on metal and, where electrons are trapped, the nearby metal or pair of metals whose spheres gain most s electrons in r²SCAN. Beside an H, those must also match the metals that hold the electrons in our DFT code. If that leaves no O or no metal, the most changed one is added, which is that within 4 Å whose 1s level the defect moves most, up or down. In, Ga and Zn count as bonded to O within 2.65, 2.35 and 2.5 Å, and to H within 2.45, 2.2 and 2.25, and H to O within 1.3. Against PySCF's r²SCAN with all electrons in 11 small molecules, the gradients at In, Ga and Zn were on average 10 to 12% too small with the usual potentials, and 2 to 4% with semicore ones, which free the next s and p shells. With either they were about 4% too small at O, and 3% too large at H. In four cells of amorphous InGaZnO₄, semicore potentials raised In's by 10%, Ga's by 9% and Zn's by 4%. No value here is corrected for that. In five defects' cells with the usual potentials, a cutoff of 600 eV or four k-points moved an element's in r²SCAN by under 1% on average. No larger cell was tried, and no second code has repeated a film. Against seven measured couplings of Zn, Ga and O in crystalline oxides and hydroxides, r²SCAN's median miss was 20%, which misses our bar of 15%, LAK's 20% and HSE06's 18%. r²SCAN's were 20 to 26% too small at three Ga, 43% at the one Zn, and up to 17% too large at three O. With semicore potentials, which we tried afterwards, its median miss was 18%. We found none at In or H, or in a film."], "members": [{"note": "Its form is of a sort that usually isn't the lowest at this charge.", "r²SCAN": 0.085, "LAK": 0.089, "HSE06": 0.086}, {"note": "Its form leaves a lasting rearrangement of the film. Its form is of a sort that usually isn't the lowest at this charge.", "r²SCAN": 0.072, "LAK": 0.075, "HSE06": 0.074}, {"note": "Its form is of a sort that usually isn't the lowest at this charge.", "r²SCAN": 0.038, "LAK": 0.039, "HSE06": 0.039}, {"note": "Its form leaves a lasting rearrangement of the film. Its form is of a sort that usually isn't the lowest at this charge.", "r²SCAN": 0.047, "LAK": 0.049, "HSE06": 0.049}, {"note": "Its form is of a sort that usually isn't the lowest at this charge.", "r²SCAN": 0.077, "LAK": 0.08, "HSE06": 0.08}, {"note": "Its form leaves a lasting rearrangement of the film. Its form is of a sort that usually isn't the lowest at this charge.", "r²SCAN": 0.032, "LAK": 0.032, "HSE06": 0.033}, {"note": "Its form leaves a lasting rearrangement of the film. Its form is of a sort that usually isn't the lowest at this charge.", "r²SCAN": 0.061, "LAK": 0.063, "HSE06": 0.064}, {"note": "Its form leaves a lasting rearrangement of the film. Its form is of a sort that usually isn't the lowest at this charge.", "r²SCAN": 0.082, "LAK": 0.085, "HSE06": 0.084}, {"note": "Its form leaves a lasting rearrangement of the film. Its form is of a sort that usually isn't the lowest at this charge.", "r²SCAN": 0.084, "LAK": 0.088, "HSE06": 0.087}, {"note": "Its form leaves a lasting rearrangement of the film. Its form is of a sort that usually isn't the lowest at this charge.", "r²SCAN": 0.079, "LAK": 0.081, "HSE06": 0.082}, {"note": "Its form leaves a lasting rearrangement of the film. Its form is of a sort that usually isn't the lowest at this charge.", "r²SCAN": 0.108, "LAK": 0.112, "HSE06": 0.11}, {"note": "Its form is of a sort that usually isn't the lowest at this charge.", "r²SCAN": 0.032, "LAK": 0.033, "HSE06": 0.034}, {"note": "Its form leaves a lasting rearrangement of the film. Its form is of a sort that usually isn't the lowest at this charge.", "r²SCAN": 0.07, "LAK": 0.072, "HSE06": 0.072}, {"note": "Its form is of a sort that usually isn't the lowest at this charge.", "r²SCAN": 0.04, "LAK": 0.041, "HSE06": 0.041}, {"note": "Its form is of a sort that usually isn't the lowest at this charge.", "r²SCAN": 0.064, "LAK": 0.065, "HSE06": 0.066}, {"note": "Its form is of a sort that usually isn't the lowest at this charge.", "r²SCAN": 0.043, "LAK": 0.044, "HSE06": 0.045}, {"note": "Its form is of a sort that usually isn't the lowest at this charge.", "r²SCAN": 0.06, "LAK": 0.062, "HSE06": 0.063}, {"note": "Its form is of a sort that usually isn't the lowest at this charge.", "r²SCAN": 0.091, "LAK": 0.094, "HSE06": 0.094}, {"note": "Its form is of a sort that usually isn't the lowest at this charge.", "r²SCAN": 0.074, "LAK": 0.077, "HSE06": 0.077}, {"note": "Its form is of a sort that usually isn't the lowest at this charge.", "r²SCAN": 0.032, "LAK": 0.033, "HSE06": 0.033}, {"note": "Its form is of a sort that usually isn't the lowest at this charge.", "r²SCAN": 0.046, "LAK": 0.047, "HSE06": 0.048}, {"note": "Its form is of a sort that usually isn't the lowest at this charge.", "r²SCAN": 0.053, "LAK": 0.055, "HSE06": 0.056}, {"note": "Its form is of a sort that usually isn't the lowest at this charge.", "r²SCAN": 0.044, "LAK": 0.045, "HSE06": 0.045}, {"note": "Its form is of a sort that usually isn't the lowest at this charge.", "r²SCAN": 0.072, "LAK": 0.075, "HSE06": 0.073}, {"note": "Its form lies over another that a wider search found at its site. Its form is of a sort that usually isn't the lowest at this charge.", "r²SCAN": 0.058, "LAK": 0.059, "HSE06": 0.059}, {"note": "Its form leaves a lasting rearrangement of the film. Its form is of a sort that usually isn't the lowest at this charge.", "r²SCAN": 0.087, "LAK": 0.089, "HSE06": 0.089}, {"note": "Its form is of a sort that usually isn't the lowest at this charge.", "r²SCAN": 0.084, "LAK": 0.087, "HSE06": 0.087}, {"note": "Its form leaves a lasting rearrangement of the film. Its form is of a sort that usually isn't the lowest at this charge.", "r²SCAN": 0.071, "LAK": 0.073, "HSE06": 0.074}, {"note": "Its form is of a sort that usually isn't the lowest at this charge.", "r²SCAN": 0.036, "LAK": 0.037, "HSE06": 0.037}, {"note": "Its form leaves a lasting rearrangement of the film. Its form is of a sort that usually isn't the lowest at this charge.", "r²SCAN": 0.046, "LAK": 0.048, "HSE06": 0.048}, {"note": "Its form is of a sort that usually isn't the lowest at this charge.", "r²SCAN": 0.046, "LAK": 0.048, "HSE06": 0.048}, {"note": "Its form is of a sort that usually isn't the lowest at this charge.", "r²SCAN": 0.031, "LAK": 0.032, "HSE06": 0.033}, {"note": "Its form leaves a lasting rearrangement of the film. Its form is of a sort that usually isn't the lowest at this charge.", "r²SCAN": 0.051, "LAK": 0.053, "HSE06": 0.052}], "agreement": {"margin": 0.002, "all methods": {"on_each_member's_sign": {"agree": 33, "disagree": 0}, "on_each_pair's_order": {"agree": 487, "disagree": 0, "too_close_to_tell": 41}}, "LAK against r²SCAN": {"on_each_member's_sign": {"agree": 33, "disagree": 0}, "on_each_pair's_order": {"agree": 489, "disagree": 0, "too_close_to_tell": 39}, "mean_difference": 0.002, "mean_absolute_difference_as_percent_of_the_mean_size": 3.3, "mean_absolute_difference_in_changes_between_members_as_percent_of_their_mean_size": 4.8}, "HSE06 against r²SCAN": {"on_each_member's_sign": {"agree": 33, "disagree": 0}, "on_each_pair's_order": {"agree": 487, "disagree": 0, "too_close_to_tell": 41}, "mean_difference": 0.002, "mean_absolute_difference_as_percent_of_the_mean_size": 3.3, "mean_absolute_difference_in_changes_between_members_as_percent_of_their_mean_size": 3.6}}}, {"quantity": "the size of ²H's C_Q at a hydroxyl's H at charge −1 (with two electrons trapped on metals), in MHz", "methods_and_checks": ["Plane-wave PAW DFT in VASP 6.6.1, with the potentials In_d, Ga_d_GW, Zn, O and H, at 450 eV, in a periodic amorphous cell of about 72 metal atoms, made self-consistent at the one k-point (¼, ¼, ¼). Each run begins with a rough one in PBEsol, which in a charged cell gives a BRMIX warning, as it starts from neutral atoms. Every run is a single point at a structure that r²SCAN relaxed in our DFT code, in a cell that a learned potential had quenched. A defect's structure is a minimum from a search about one site. It needn't be the lowest there, nor its charge the stable one. The cell has one defect for about 100 O, and a uniform background cancels any charge. Its O are matched to the perfect film's by the least movement, which also names any vacant site, and a distance from the defect is from the nearest of that site and its H. r²SCAN and LAK are meta-GGAs, and HSE06 is a screened hybrid. A quadrupole coupling, as NMR sees it, is C_Q = eQV_zz/h, where V_zz is the largest principal value in size of the electric field gradient at the nucleus, with the atoms at rest and no spin. η is that tensor's asymmetry, from 0 to 1, and near 1 the sign of C_Q means little. Phys. 116, 1328, 2018), the last good to 8%. The cores are frozen, so their polarisation is left out. The atoms described are any H, any hydroxyl's O, the nearest metal to any H on metal and, where electrons are trapped, the nearby metal or pair of metals whose spheres gain most s electrons in r²SCAN. Beside an H, those must also match the metals that hold the electrons in our DFT code. If that leaves no O or no metal, the most changed one is added, which is that within 4 Å whose 1s level the defect moves most, up or down. In, Ga and Zn count as bonded to O within 2.65, 2.35 and 2.5 Å, and to H within 2.45, 2.2 and 2.25, and H to O within 1.3. Against PySCF's r²SCAN with all electrons in 11 small molecules, the gradients at In, Ga and Zn were on average 10 to 12% too small with the usual potentials, and 2 to 4% with semicore ones, which free the next s and p shells. With either they were about 4% too small at O, and 3% too large at H. In four cells of amorphous InGaZnO₄, semicore potentials raised In's by 10%, Ga's by 9% and Zn's by 4%. No value here is corrected for that. In five defects' cells with the usual potentials, a cutoff of 600 eV or four k-points moved an element's in r²SCAN by under 1% on average. No larger cell was tried, and no second code has repeated a film. Against seven measured couplings of Zn, Ga and O in crystalline oxides and hydroxides, r²SCAN's median miss was 20%, which misses our bar of 15%, LAK's 20% and HSE06's 18%. r²SCAN's were 20 to 26% too small at three Ga, 43% at the one Zn, and up to 17% too large at three O. With semicore potentials, which we tried afterwards, its median miss was 18%. We found none at In or H, or in a film."], "members": [{"note": "Its form leaves a lasting rearrangement of the film. Its form is of a sort that in HSE06 is almost never as stable as charge +1, except in Ga-rich films with no In. Its form relaxes to another structure in HSE06."}, {"note": "Its form is shallow in r²SCAN, and may ionise in a larger cell. Its form is of a sort that in HSE06 is almost never as stable as charge +1, except in Ga-rich films with no In.", "r²SCAN": 0.289, "LAK": 0.29, "HSE06": 0.291}, {"note": "Its form lies over another that a wider search found at its site. Its form is of a sort that in HSE06 is almost never as stable as charge +1, except in Ga-rich films with no In.", "r²SCAN": 0.286, "LAK": 0.286, "HSE06": 0.289}, {"note": "Its form is of a sort that in HSE06 is almost never as stable as charge +1, except in Ga-rich films with no In.", "r²SCAN": 0.207, "LAK": 0.205, "HSE06": 0.208}, {"note": "Its form is shallow in r²SCAN, and may ionise in a larger cell. Its form leaves a lasting rearrangement of the film. Its form is of a sort that in HSE06 is almost never as stable as charge +1, except in Ga-rich films with no In.", "r²SCAN": 0.239, "LAK": 0.238, "HSE06": 0.241}, {"note": "Its form leaves a lasting rearrangement of the film. Its form is of a sort that in HSE06 is almost never as stable as charge +1, except in Ga-rich films with no In.", "r²SCAN": 0.244, "LAK": 0.243, "HSE06": 0.245}, {"note": "Its form leaves a lasting rearrangement of the film. Its form lies over another that a wider search found at its site. Its form is of a sort that in HSE06 is almost never as stable as charge +1, except in Ga-rich films with no In.", "r²SCAN": 0.128, "LAK": 0.123, "HSE06": 0.128}, {"note": "Its form is of a sort that in HSE06 is almost never as stable as charge +1, except in Ga-rich films with no In.", "r²SCAN": 0.2, "LAK": 0.197, "HSE06": 0.2}, {"note": "Its form is shallow in r²SCAN, and may ionise in a larger cell. Its form is of a sort that in HSE06 is almost never as stable as charge +1, except in Ga-rich films with no In.", "r²SCAN": 0.238, "LAK": 0.237, "HSE06": 0.24}, {"note": "Its form is shallow in r²SCAN, and may ionise in a larger cell. Its form is of a sort that in HSE06 is almost never as stable as charge +1, except in Ga-rich films with no In.", "r²SCAN": 0.199, "LAK": 0.197, "HSE06": 0.201}, {"note": "Its form is shallow in r²SCAN, and may ionise in a larger cell. Its form is of a sort that in HSE06 is almost never as stable as charge +1, except in Ga-rich films with no In.", "r²SCAN": 0.295, "LAK": 0.296, "HSE06": 0.298}, {"note": "Its form is shallow in r²SCAN, and may ionise in a larger cell. Its form leaves a lasting rearrangement of the film. Its form is of a sort that in HSE06 is almost never as stable as charge +1, except in Ga-rich films with no In.", "r²SCAN": 0.287, "LAK": 0.288, "HSE06": 0.289}, {"note": "Its form is shallow in r²SCAN, and may ionise in a larger cell. Its form leaves a lasting rearrangement of the film. Its form is of a sort that in HSE06 is almost never as stable as charge +1, except in Ga-rich films with no In."}, {"note": "Its form leaves a lasting rearrangement of the film. Its form lies over another that a wider search found at its site. Its form is of a sort that in HSE06 is almost never as stable as charge +1, except in Ga-rich films with no In.", "r²SCAN": 0.182, "LAK": 0.18, "HSE06": 0.182}, {"note": "Its form leaves a lasting rearrangement of the film. Its form lies over another that a wider search found at its site. Its form is of a sort that in HSE06 is almost never as stable as charge +1, except in Ga-rich films with no In.", "r²SCAN": 0.299, "LAK": 0.299, "HSE06": 0.301}, {"note": "Its form leaves a lasting rearrangement of the film. Its form is of a sort that in HSE06 is almost never as stable as charge +1, except in Ga-rich films with no In.", "r²SCAN": 0.292, "LAK": 0.292, "HSE06": 0.294}, {"note": "Its form leaves a lasting rearrangement of the film. Its form lies over another that a wider search found at its site. Its form is of a sort that in HSE06 is almost never as stable as charge +1, except in Ga-rich films with no In.", "r²SCAN": 0.3, "LAK": 0.301, "HSE06": 0.301}, {"note": "Its form is shallow in r²SCAN, and may ionise in a larger cell. Its form is of a sort that in HSE06 is almost never as stable as charge +1, except in Ga-rich films with no In.", "r²SCAN": 0.187, "LAK": 0.185, "HSE06": 0.187}, {"note": "Its form is shallow in r²SCAN, and may ionise in a larger cell. Its form is of a sort that in HSE06 is almost never as stable as charge +1, except in Ga-rich films with no In.", "r²SCAN": 0.222, "LAK": 0.221, "HSE06": 0.224}, {"note": "Its form is shallow in r²SCAN, and may ionise in a larger cell. Its form leaves a lasting rearrangement of the film. Its form lies over another that a wider search found at its site. Its form is of a sort that in HSE06 is almost never as stable as charge +1, except in Ga-rich films with no In.", "r²SCAN": 0.119, "LAK": 0.113, "HSE06": 0.118}, {"note": "Its form is shallow in r²SCAN, and may ionise in a larger cell. Its form is of a sort that in HSE06 is almost never as stable as charge +1, except in Ga-rich films with no In.", "r²SCAN": 0.19, "LAK": 0.188, "HSE06": 0.19}, {"note": "Its form is shallow in r²SCAN, and may ionise in a larger cell. Its form leaves a lasting rearrangement of the film. Its form is of a sort that in HSE06 is almost never as stable as charge +1, except in Ga-rich films with no In.", "r²SCAN": 0.294, "LAK": 0.294, "HSE06": 0.296}, {"note": "Its form leaves a lasting rearrangement of the film. Its form is of a sort that in HSE06 is almost never as stable as charge +1, except in Ga-rich films with no In.", "r²SCAN": 0.188, "LAK": 0.185, "HSE06": 0.188}, {"note": "Its form is of a sort that in HSE06 is almost never as stable as charge +1, except in Ga-rich films with no In.", "LAK": 0.304, "HSE06": 0.305}, {"note": "Its form is of a sort that in HSE06 is almost never as stable as charge +1, except in Ga-rich films with no In.", "r²SCAN": 0.246, "LAK": 0.246, "HSE06": 0.248}, {"note": "Its form leaves a lasting rearrangement of the film. Its form is of a sort that in HSE06 is almost never as stable as charge +1, except in Ga-rich films with no In."}, {"note": "Its form leaves a lasting rearrangement of the film. Its form is of a sort that in HSE06 is almost never as stable as charge +1, except in Ga-rich films with no In.", "r²SCAN": 0.199, "LAK": 0.197, "HSE06": 0.199}, {"note": "Its form is shallow in r²SCAN, and may ionise in a larger cell. Its form leaves a lasting rearrangement of the film. Its form is of a sort that in HSE06 is almost never as stable as charge +1, except in Ga-rich films with no In.", "r²SCAN": 0.233, "LAK": 0.232}, {"note": "Its form is shallow in r²SCAN, and may ionise in a larger cell. Its form leaves a lasting rearrangement of the film. Its form is of a sort that in HSE06 is almost never as stable as charge +1, except in Ga-rich films with no In.", "r²SCAN": 0.215, "LAK": 0.213, "HSE06": 0.216}, {"note": "Its form is shallow in r²SCAN, and may ionise in a larger cell. Its form lies over another that a wider search found at its site. Its form is of a sort that in HSE06 is almost never as stable as charge +1, except in Ga-rich films with no In.", "r²SCAN": 0.16, "LAK": 0.156, "HSE06": 0.161}, {"note": "Its form is shallow in r²SCAN, and may ionise in a larger cell. Its form leaves a lasting rearrangement of the film. Its form is of a sort that in HSE06 is almost never as stable as charge +1, except in Ga-rich films with no In.", "r²SCAN": 0.296, "LAK": 0.296, "HSE06": 0.297}, {"note": "Its form is shallow in r²SCAN, and may ionise in a larger cell. Its form leaves a lasting rearrangement of the film. Its form lies over another that a wider search found at its site. Its form is of a sort that in HSE06 is almost never as stable as charge +1, except in Ga-rich films with no In.", "r²SCAN": 0.249, "LAK": 0.248, "HSE06": 0.25}, {"note": "Its form leaves a lasting rearrangement of the film. Its form is of a sort that in HSE06 is almost never as stable as charge +1, except in Ga-rich films with no In.", "r²SCAN": 0.262, "LAK": 0.261, "HSE06": 0.264}]}, {"quantity": "the size of ²H's C_Q at a hydroxyl's H at charge +1, in MHz", "methods_and_checks": ["Plane-wave PAW DFT in VASP 6.6.1, with the potentials In_d, Ga_d_GW, Zn, O and H, at 450 eV, in a periodic amorphous cell of about 72 metal atoms, made self-consistent at the one k-point (¼, ¼, ¼). Each run begins with a rough one in PBEsol, which in a charged cell gives a BRMIX warning, as it starts from neutral atoms. Every run is a single point at a structure that r²SCAN relaxed in our DFT code, in a cell that a learned potential had quenched. A defect's structure is a minimum from a search about one site. It needn't be the lowest there, nor its charge the stable one. The cell has one defect for about 100 O, and a uniform background cancels any charge. Its O are matched to the perfect film's by the least movement, which also names any vacant site, and a distance from the defect is from the nearest of that site and its H. r²SCAN and LAK are meta-GGAs, and HSE06 is a screened hybrid. A quadrupole coupling, as NMR sees it, is C_Q = eQV_zz/h, where V_zz is the largest principal value in size of the electric field gradient at the nucleus, with the atoms at rest and no spin. η is that tensor's asymmetry, from 0 to 1, and near 1 the sign of C_Q means little. Phys. 116, 1328, 2018), the last good to 8%. The cores are frozen, so their polarisation is left out. The atoms described are any H, any hydroxyl's O, the nearest metal to any H on metal and, where electrons are trapped, the nearby metal or pair of metals whose spheres gain most s electrons in r²SCAN. Beside an H, those must also match the metals that hold the electrons in our DFT code. If that leaves no O or no metal, the most changed one is added, which is that within 4 Å whose 1s level the defect moves most, up or down. In, Ga and Zn count as bonded to O within 2.65, 2.35 and 2.5 Å, and to H within 2.45, 2.2 and 2.25, and H to O within 1.3. Against PySCF's r²SCAN with all electrons in 11 small molecules, the gradients at In, Ga and Zn were on average 10 to 12% too small with the usual potentials, and 2 to 4% with semicore ones, which free the next s and p shells. With either they were about 4% too small at O, and 3% too large at H. In four cells of amorphous InGaZnO₄, semicore potentials raised In's by 10%, Ga's by 9% and Zn's by 4%. No value here is corrected for that. In five defects' cells with the usual potentials, a cutoff of 600 eV or four k-points moved an element's in r²SCAN by under 1% on average. No larger cell was tried, and no second code has repeated a film. Against seven measured couplings of Zn, Ga and O in crystalline oxides and hydroxides, r²SCAN's median miss was 20%, which misses our bar of 15%, LAK's 20% and HSE06's 18%. r²SCAN's were 20 to 26% too small at three Ga, 43% at the one Zn, and up to 17% too large at three O. With semicore potentials, which we tried afterwards, its median miss was 18%. We found none at In or H, or in a film."], "members": [{"r²SCAN": 0.247, "LAK": 0.245, "HSE06": 0.248}, {"note": "Its form lies over another that a wider search found at its site.", "r²SCAN": 0.246, "LAK": 0.246, "HSE06": 0.248}, {"note": "Its form leaves a lasting rearrangement of the film.", "r²SCAN": 0.148, "LAK": 0.143, "HSE06": 0.147}, {"note": "Its form lies over another that a wider search found at its site.", "r²SCAN": 0.224, "LAK": 0.222}, {"note": "Its form leaves a lasting rearrangement of the film.", "r²SCAN": 0.168, "LAK": 0.165, "HSE06": 0.167}, {"r²SCAN": 0.155, "LAK": 0.151, "HSE06": 0.155}, {"r²SCAN": 0.29, "LAK": 0.291, "HSE06": 0.292}, {"r²SCAN": 0.284, "LAK": 0.284, "HSE06": 0.286}, {"r²SCAN": 0.231, "LAK": 0.23, "HSE06": 0.232}, {"r²SCAN": 0.233, "LAK": 0.232}, {"r²SCAN": 0.29, "LAK": 0.291, "HSE06": 0.293}, {"r²SCAN": 0.243, "LAK": 0.242, "HSE06": 0.244}, {"note": "Its form leaves a lasting rearrangement of the film."}, {"r²SCAN": 0.199, "LAK": 0.197, "HSE06": 0.199}, {"r²SCAN": 0.296, "LAK": 0.297, "HSE06": 0.297}, {"r²SCAN": 0.292, "LAK": 0.293, "HSE06": 0.294}, {"r²SCAN": 0.219, "LAK": 0.218, "HSE06": 0.219}, {"r²SCAN": 0.223, "LAK": 0.222, "HSE06": 0.224}, {"r²SCAN": 0.245, "LAK": 0.244, "HSE06": 0.246}, {"r²SCAN": 0.307, "LAK": 0.308, "HSE06": 0.309}, {"note": "Its form lies over another that a wider search found at its site.", "r²SCAN": 0.2, "LAK": 0.198, "HSE06": 0.2}, {"note": "Its form leaves a lasting rearrangement of the film.", "r²SCAN": 0.204, "LAK": 0.202, "HSE06": 0.204}, {"r²SCAN": 0.186, "LAK": 0.182, "HSE06": 0.186}, {"note": "Its form leaves a lasting rearrangement of the film.", "r²SCAN": 0.299, "LAK": 0.3, "HSE06": 0.301}, {"r²SCAN": 0.261, "LAK": 0.261, "HSE06": 0.262}, {"r²SCAN": 0.289, "LAK": 0.29, "HSE06": 0.29}, {"r²SCAN": 0.162, "LAK": 0.159, "HSE06": 0.161}, {"r²SCAN": 0.246, "LAK": 0.246, "HSE06": 0.247}, {"r²SCAN": 0.246, "LAK": 0.245, "HSE06": 0.247}, {"note": "Its form leaves a lasting rearrangement of the film.", "r²SCAN": 0.172, "LAK": 0.169, "HSE06": 0.172}, {"r²SCAN": 0.3, "LAK": 0.301}, {"note": "Its form leaves a lasting rearrangement of the film.", "r²SCAN": 0.177, "LAK": 0.176, "HSE06": 0.177}, {"r²SCAN": 0.255, "LAK": 0.255, "HSE06": 0.256}]}, {"quantity": "the size of ¹¹⁵In's C_Q at a metal with a share of the trapped electrons at charge −1 (with two electrons trapped on metals), in MHz", "methods_and_checks": ["Plane-wave PAW DFT in VASP 6.6.1, with the potentials In_d, Ga_d_GW, Zn, O and H, at 450 eV, in a periodic amorphous cell of about 72 metal atoms, made self-consistent at the one k-point (¼, ¼, ¼). Each run begins with a rough one in PBEsol, which in a charged cell gives a BRMIX warning, as it starts from neutral atoms. Every run is a single point at a structure that r²SCAN relaxed in our DFT code, in a cell that a learned potential had quenched. A defect's structure is a minimum from a search about one site. It needn't be the lowest there, nor its charge the stable one. The cell has one defect for about 100 O, and a uniform background cancels any charge. Its O are matched to the perfect film's by the least movement, which also names any vacant site, and a distance from the defect is from the nearest of that site and its H. r²SCAN and LAK are meta-GGAs, and HSE06 is a screened hybrid. A quadrupole coupling, as NMR sees it, is C_Q = eQV_zz/h, where V_zz is the largest principal value in size of the electric field gradient at the nucleus, with the atoms at rest and no spin. η is that tensor's asymmetry, from 0 to 1, and near 1 the sign of C_Q means little. Phys. 116, 1328, 2018), the last good to 8%. The cores are frozen, so their polarisation is left out. The atoms described are any H, any hydroxyl's O, the nearest metal to any H on metal and, where electrons are trapped, the nearby metal or pair of metals whose spheres gain most s electrons in r²SCAN. Beside an H, those must also match the metals that hold the electrons in our DFT code. If that leaves no O or no metal, the most changed one is added, which is that within 4 Å whose 1s level the defect moves most, up or down. In, Ga and Zn count as bonded to O within 2.65, 2.35 and 2.5 Å, and to H within 2.45, 2.2 and 2.25, and H to O within 1.3. Against PySCF's r²SCAN with all electrons in 11 small molecules, the gradients at In, Ga and Zn were on average 10 to 12% too small with the usual potentials, and 2 to 4% with semicore ones, which free the next s and p shells. With either they were about 4% too small at O, and 3% too large at H. In four cells of amorphous InGaZnO₄, semicore potentials raised In's by 10%, Ga's by 9% and Zn's by 4%. No value here is corrected for that. In five defects' cells with the usual potentials, a cutoff of 600 eV or four k-points moved an element's in r²SCAN by under 1% on average. No larger cell was tried, and no second code has repeated a film. Against seven measured couplings of Zn, Ga and O in crystalline oxides and hydroxides, r²SCAN's median miss was 20%, which misses our bar of 15%, LAK's 20% and HSE06's 18%. r²SCAN's were 20 to 26% too small at three Ga, 43% at the one Zn, and up to 17% too large at three O. With semicore potentials, which we tried afterwards, its median miss was 18%. We found none at In or H, or in a film."], "members": [{"note": "Its form leaves a lasting rearrangement of the film. Its form is of a sort that in HSE06 is almost never as stable as charge +1, except in Ga-rich films with no In. Its form relaxes to another structure in HSE06.", "r²SCAN": 377.0, "LAK": 387.0, "HSE06": 398.0}, {"member": "cell 1, site 132, In 14 (3 O)", "note": "Its form is shallow in r²SCAN, and may ionise in a larger cell. Its form is of a sort that in HSE06 is almost never as stable as charge +1, except in Ga-rich films with no In.", "r²SCAN": 221.0, "LAK": 237.0, "HSE06": 248.0}, {"member": "cell 1, site 73, In 7 (3 O)", "note": "Its form lies over another that a wider search found at its site. Its form is of a sort that in HSE06 is almost never as stable as charge +1, except in Ga-rich films with no In.", "r²SCAN": 282.0, "LAK": 295.0, "HSE06": 301.0}, {"member": "cell 2, site 103, In 6 (5 O)", "note": "Its form is shallow in r²SCAN, and may ionise in a larger cell. Its form leaves a lasting rearrangement of the film. Its form is of a sort that in HSE06 is almost never as stable as charge +1, except in Ga-rich films with no In.", "r²SCAN": 311.0, "LAK": 324.0, "HSE06": 337.0}, {"member": "cell 2, site 103, In 9 (4 O)", "note": "Its form is shallow in r²SCAN, and may ionise in a larger cell. Its form leaves a lasting rearrangement of the film. Its form is of a sort that in HSE06 is almost never as stable as charge +1, except in Ga-rich films with no In.", "r²SCAN": 347.0, "LAK": 358.0, "HSE06": 375.0}, {"member": "cell 2, site 115, In 14 (3 O)", "note": "Its form leaves a lasting rearrangement of the film. Its form is of a sort that in HSE06 is almost never as stable as charge +1, except in Ga-rich films with no In.", "r²SCAN": 411.0, "LAK": 420.0, "HSE06": 438.0}, {"member": "cell 2, site 153, In 14 (3 O)", "note": "Its form is of a sort that in HSE06 is almost never as stable as charge +1, except in Ga-rich films with no In.", "r²SCAN": 267.0, "LAK": 272.0, "HSE06": 285.0}, {"member": "cell 3, site 109, In 7 (5 O)", "note": "Its form is shallow in r²SCAN, and may ionise in a larger cell. Its form is of a sort that in HSE06 is almost never as stable as charge +1, except in Ga-rich films with no In.", "r²SCAN": 124.0, "HSE06": 141.0}, {"member": "cell 3, site 120, In 10 (4 O)", "note": "Its form is shallow in r²SCAN, and may ionise in a larger cell. Its form is of a sort that in HSE06 is almost never as stable as charge +1, except in Ga-rich films with no In.", "r²SCAN": 407.0, "LAK": 419.0, "HSE06": 435.0}, {"member": "cell 3, site 122, In 15 (4 O)", "note": "Its form is shallow in r²SCAN, and may ionise in a larger cell. Its form is of a sort that in HSE06 is almost never as stable as charge +1, except in Ga-rich films with no In.", "r²SCAN": 274.0, "LAK": 292.0, "HSE06": 298.0}, {"member": "cell 3, site 87, In 15 (4 O)", "note": "Its form is shallow in r²SCAN, and may ionise in a larger cell. Its form leaves a lasting rearrangement of the film. Its form is of a sort that in HSE06 is almost never as stable as charge +1, except in Ga-rich films with no In.", "r²SCAN": 291.0, "LAK": 307.0, "HSE06": 317.0}, {"note": "Its form is shallow in r²SCAN, and may ionise in a larger cell. Its form leaves a lasting rearrangement of the film. Its form is of a sort that in HSE06 is almost never as stable as charge +1, except in Ga-rich films with no In."}, {"note": "Its form is shallow in r²SCAN, and may ionise in a larger cell. Its form leaves a lasting rearrangement of the film. Its form is of a sort that in HSE06 is almost never as stable as charge +1, except in Ga-rich films with no In."}, {"member": "cell 4, site 136, In 9 (3 O)", "note": "Its form leaves a lasting rearrangement of the film. Its form lies over another that a wider search found at its site. Its form is of a sort that in HSE06 is almost never as stable as charge +1, except in Ga-rich films with no In.", "r²SCAN": 393.0, "LAK": 404.0, "HSE06": 418.0}, {"member": "cell 4, site 83, In 10 (4 O)", "note": "Its form leaves a lasting rearrangement of the film. Its form lies over another that a wider search found at its site. Its form is of a sort that in HSE06 is almost never as stable as charge +1, except in Ga-rich films with no In.", "r²SCAN": 187.0, "LAK": 198.0, "HSE06": 202.0}, {"member": "cell 4, site 83, In 12 (4 O)", "note": "Its form leaves a lasting rearrangement of the film. Its form lies over another that a wider search found at its site. Its form is of a sort that in HSE06 is almost never as stable as charge +1, except in Ga-rich films with no In.", "r²SCAN": 322.0, "LAK": 325.0, "HSE06": 341.0}, {"member": "cell 5, site 118, from a search of the whole cell, In 0 (2 O)", "note": "Its form is shallow in r²SCAN, and may ionise in a larger cell. Its form is of a sort that in HSE06 is almost never as stable as charge +1, except in Ga-rich films with no In.", "r²SCAN": 424.0, "LAK": 420.0, "HSE06": 438.0}, {"member": "cell 5, site 159, In 3 (4 O)", "note": "Its form is shallow in r²SCAN, and may ionise in a larger cell. Its form is of a sort that in HSE06 is almost never as stable as charge +1, except in Ga-rich films with no In.", "r²SCAN": 275.0, "LAK": 286.0, "HSE06": 302.0}, {"member": "cell 5, site 79, In 14 (3 O)", "note": "Its form is shallow in r²SCAN, and may ionise in a larger cell. Its form leaves a lasting rearrangement of the film. Its form lies over another that a wider search found at its site. Its form is of a sort that in HSE06 is almost never as stable as charge +1, except in Ga-rich films with no In.", "r²SCAN": 194.0, "LAK": 208.0, "HSE06": 199.0}, {"member": "cell 6, site 116, In 6 (3 O)", "note": "Its form is shallow in r²SCAN, and may ionise in a larger cell. Its form leaves a lasting rearrangement of the film. Its form is of a sort that in HSE06 is almost never as stable as charge +1, except in Ga-rich films with no In.", "r²SCAN": 364.0, "LAK": 378.0, "HSE06": 384.0}, {"member": "cell 6, site 120, In 8 (3 O)", "note": "Its form leaves a lasting rearrangement of the film. Its form is of a sort that in HSE06 is almost never as stable as charge +1, except in Ga-rich films with no In.", "r²SCAN": 386.0, "LAK": 392.0, "HSE06": 407.0}, {"member": "cell 6, site 122, In 3 (3 O)", "note": "Its form is of a sort that in HSE06 is almost never as stable as charge +1, except in Ga-rich films with no In.", "r²SCAN": 280.0, "LAK": 299.0, "HSE06": 303.0}, {"member": "cell 6, site 156, In 8 (4 O)", "note": "Its form is of a sort that in HSE06 is almost never as stable as charge +1, except in Ga-rich films with no In.", "r²SCAN": 407.0, "LAK": 414.0, "HSE06": 430.0}, {"member": "cell 7, site 139, In 10 (5 O)", "note": "Its form is shallow in r²SCAN, and may ionise in a larger cell. Its form leaves a lasting rearrangement of the film. Its form is of a sort that in HSE06 is almost never as stable as charge +1, except in Ga-rich films with no In.", "r²SCAN": 272.0, "LAK": 278.0, "HSE06": 301.0}, {"member": "cell 7, site 89, In 2 (4 O)", "note": "Its form is shallow in r²SCAN, and may ionise in a larger cell. Its form leaves a lasting rearrangement of the film. Its form is of a sort that in HSE06 is almost never as stable as charge +1, except in Ga-rich films with no In.", "r²SCAN": 328.0, "LAK": 326.0, "HSE06": 348.0}, {"member": "cell 8, site 121, In 1 (4 O)", "note": "Its form is shallow in r²SCAN, and may ionise in a larger cell. Its form lies over another that a wider search found at its site. Its form is of a sort that in HSE06 is almost never as stable as charge +1, except in Ga-rich films with no In.", "LAK": 187.0, "HSE06": 194.0}, {"member": "cell 8, site 130, In 15 (4 O)", "note": "Its form is shallow in r²SCAN, and may ionise in a larger cell. Its form leaves a lasting rearrangement of the film. Its form is of a sort that in HSE06 is almost never as stable as charge +1, except in Ga-rich films with no In.", "r²SCAN": 211.0, "LAK": 227.0, "HSE06": 234.0}, {"member": "cell 8, site 133, In 4 (5 O)", "note": "Its form is shallow in r²SCAN, and may ionise in a larger cell. Its form leaves a lasting rearrangement of the film. Its form lies over another that a wider search found at its site. Its form is of a sort that in HSE06 is almost never as stable as charge +1, except in Ga-rich films with no In.", "r²SCAN": 78.0, "LAK": 86.0}, {"member": "cell 8, site 79, In 15 (4 O)", "note": "Its form leaves a lasting rearrangement of the film. Its form is of a sort that in HSE06 is almost never as stable as charge +1, except in Ga-rich films with no In.", "r²SCAN": 243.0, "LAK": 249.0, "HSE06": 259.0}]}, {"quantity": "the size of ¹⁷O's C_Q at a hydroxyl's O at charge −1 (with two electrons trapped on metals), in MHz", "methods_and_checks": ["Plane-wave PAW DFT in VASP 6.6.1, with the potentials In_d, Ga_d_GW, Zn, O and H, at 450 eV, in a periodic amorphous cell of about 72 metal atoms, made self-consistent at the one k-point (¼, ¼, ¼). Each run begins with a rough one in PBEsol, which in a charged cell gives a BRMIX warning, as it starts from neutral atoms. Every run is a single point at a structure that r²SCAN relaxed in our DFT code, in a cell that a learned potential had quenched. A defect's structure is a minimum from a search about one site. It needn't be the lowest there, nor its charge the stable one. The cell has one defect for about 100 O, and a uniform background cancels any charge. Its O are matched to the perfect film's by the least movement, which also names any vacant site, and a distance from the defect is from the nearest of that site and its H. r²SCAN and LAK are meta-GGAs, and HSE06 is a screened hybrid. A quadrupole coupling, as NMR sees it, is C_Q = eQV_zz/h, where V_zz is the largest principal value in size of the electric field gradient at the nucleus, with the atoms at rest and no spin. η is that tensor's asymmetry, from 0 to 1, and near 1 the sign of C_Q means little. Phys. 116, 1328, 2018), the last good to 8%. The cores are frozen, so their polarisation is left out. The atoms described are any H, any hydroxyl's O, the nearest metal to any H on metal and, where electrons are trapped, the nearby metal or pair of metals whose spheres gain most s electrons in r²SCAN. Beside an H, those must also match the metals that hold the electrons in our DFT code. If that leaves no O or no metal, the most changed one is added, which is that within 4 Å whose 1s level the defect moves most, up or down. In, Ga and Zn count as bonded to O within 2.65, 2.35 and 2.5 Å, and to H within 2.45, 2.2 and 2.25, and H to O within 1.3. Against PySCF's r²SCAN with all electrons in 11 small molecules, the gradients at In, Ga and Zn were on average 10 to 12% too small with the usual potentials, and 2 to 4% with semicore ones, which free the next s and p shells. With either they were about 4% too small at O, and 3% too large at H. In four cells of amorphous InGaZnO₄, semicore potentials raised In's by 10%, Ga's by 9% and Zn's by 4%. No value here is corrected for that. In five defects' cells with the usual potentials, a cutoff of 600 eV or four k-points moved an element's in r²SCAN by under 1% on average. No larger cell was tried, and no second code has repeated a film. Against seven measured couplings of Zn, Ga and O in crystalline oxides and hydroxides, r²SCAN's median miss was 20%, which misses our bar of 15%, LAK's 20% and HSE06's 18%. r²SCAN's were 20 to 26% too small at three Ga, 43% at the one Zn, and up to 17% too large at three O. With semicore potentials, which we tried afterwards, its median miss was 18%. We found none at In or H, or in a film."], "members": [{"note": "Its form leaves a lasting rearrangement of the film. Its form is of a sort that in HSE06 is almost never as stable as charge +1, except in Ga-rich films with no In. Its form relaxes to another structure in HSE06.", "r²SCAN": 4.94, "LAK": 5.2, "HSE06": 4.95}, {"member": "cell 1, site 132, O 95 (InZn2)", "note": "Its form is shallow in r²SCAN, and may ionise in a larger cell. Its form is of a sort that in HSE06 is almost never as stable as charge +1, except in Ga-rich films with no In.", "r²SCAN": 6.35, "LAK": 6.7, "HSE06": 6.33}, {"member": "cell 1, site 73, O 160 (InZn2)", "note": "Its form lies over another that a wider search found at its site. Its form is of a sort that in HSE06 is almost never as stable as charge +1, except in Ga-rich films with no In.", "r²SCAN": 5.83, "LAK": 6.26, "HSE06": 5.83}, {"member": "cell 1, site 81, O 117 (GaZn)", "note": "Its form is of a sort that in HSE06 is almost never as stable as charge +1, except in Ga-rich films with no In.", "r²SCAN": 4.37, "LAK": 4.64, "HSE06": 4.46}, {"member": "cell 2, site 103, O 83 (In2Ga)", "note": "Its form is shallow in r²SCAN, and may ionise in a larger cell. Its form leaves a lasting rearrangement of the film. Its form is of a sort that in HSE06 is almost never as stable as charge +1, except in Ga-rich films with no In.", "r²SCAN": 5.53, "LAK": 5.78, "HSE06": 5.65}, {"member": "cell 2, site 115, O 90 (In2)", "note": "Its form leaves a lasting rearrangement of the film. Its form is of a sort that in HSE06 is almost never as stable as charge +1, except in Ga-rich films with no In.", "r²SCAN": 6.12, "LAK": 6.02, "HSE06": 6.27}, {"note": "Its form leaves a lasting rearrangement of the film. Its form lies over another that a wider search found at its site. Its form is of a sort that in HSE06 is almost never as stable as charge +1, except in Ga-rich films with no In.", "r²SCAN": 2.83, "LAK": 3.16, "HSE06": 2.81}, {"member": "cell 2, site 153, O 123 (InZn2)", "note": "Its form is of a sort that in HSE06 is almost never as stable as charge +1, except in Ga-rich films with no In.", "r²SCAN": 4.5, "LAK": 4.78, "HSE06": 4.5}, {"note": "Its form is shallow in r²SCAN, and may ionise in a larger cell. Its form is of a sort that in HSE06 is almost never as stable as charge +1, except in Ga-rich films with no In.", "r²SCAN": 5.43, "LAK": 5.73, "HSE06": 5.45}, {"member": "cell 3, site 120, O 120 (InZn2)", "note": "Its form is shallow in r²SCAN, and may ionise in a larger cell. Its form is of a sort that in HSE06 is almost never as stable as charge +1, except in Ga-rich films with no In.", "r²SCAN": 4.38, "LAK": 4.84, "HSE06": 4.44}, {"note": "Its form is shallow in r²SCAN, and may ionise in a larger cell. Its form is of a sort that in HSE06 is almost never as stable as charge +1, except in Ga-rich films with no In.", "r²SCAN": 5.87, "LAK": 6.27, "HSE06": 5.87}, {"member": "cell 3, site 87, O 133 (InZn2)", "note": "Its form is shallow in r²SCAN, and may ionise in a larger cell. Its form leaves a lasting rearrangement of the film. Its form is of a sort that in HSE06 is almost never as stable as charge +1, except in Ga-rich films with no In.", "r²SCAN": 5.83, "LAK": 6.15, "HSE06": 5.85}, {"note": "Its form is shallow in r²SCAN, and may ionise in a larger cell. Its form leaves a lasting rearrangement of the film. Its form is of a sort that in HSE06 is almost never as stable as charge +1, except in Ga-rich films with no In."}, {"note": "Its form leaves a lasting rearrangement of the film. Its form lies over another that a wider search found at its site. Its form is of a sort that in HSE06 is almost never as stable as charge +1, except in Ga-rich films with no In.", "r²SCAN": 4.46, "LAK": 4.6, "HSE06": 4.54}, {"member": "cell 4, site 83, O 119 (InGa)", "note": "Its form leaves a lasting rearrangement of the film. Its form lies over another that a wider search found at its site. Its form is of a sort that in HSE06 is almost never as stable as charge +1, except in Ga-rich films with no In.", "r²SCAN": 7.0, "LAK": 7.25, "HSE06": 6.98}, {"member": "cell 4, site 85, O 97 (InZn2)", "note": "Its form leaves a lasting rearrangement of the film. Its form is of a sort that in HSE06 is almost never as stable as charge +1, except in Ga-rich films with no In.", "r²SCAN": 6.42, "HSE06": 6.42}, {"member": "cell 5, site 118, O 142 (InGaZn)", "note": "Its form leaves a lasting rearrangement of the film. Its form lies over another that a wider search found at its site. Its form is of a sort that in HSE06 is almost never as stable as charge +1, except in Ga-rich films with no In.", "r²SCAN": 6.63, "LAK": 6.87, "HSE06": 6.64}, {"member": "cell 5, site 118, from a search of the whole cell, O 123 (GaZn)", "note": "Its form is shallow in r²SCAN, and may ionise in a larger cell. Its form is of a sort that in HSE06 is almost never as stable as charge +1, except in Ga-rich films with no In.", "r²SCAN": 7.12, "LAK": 6.84, "HSE06": 7.3}, {"member": "cell 5, site 159, O 147 (Zn3)", "note": "Its form is shallow in r²SCAN, and may ionise in a larger cell. Its form is of a sort that in HSE06 is almost never as stable as charge +1, except in Ga-rich films with no In.", "r²SCAN": 4.13, "LAK": 4.54, "HSE06": 4.23}, {"member": "cell 5, site 79, O 79 (In2Ga)", "note": "Its form is shallow in r²SCAN, and may ionise in a larger cell. Its form leaves a lasting rearrangement of the film. Its form lies over another that a wider search found at its site. Its form is of a sort that in HSE06 is almost never as stable as charge +1, except in Ga-rich films with no In.", "r²SCAN": 4.08, "LAK": 4.02, "HSE06": 4.2}, {"member": "cell 5, site 81, O 94 (Zn3)", "note": "Its form is shallow in r²SCAN, and may ionise in a larger cell. Its form is of a sort that in HSE06 is almost never as stable as charge +1, except in Ga-rich films with no In.", "r²SCAN": 4.46, "LAK": 4.54, "HSE06": 4.57}, {"member": "cell 6, site 116, O 116 (InZn2)", "note": "Its form is shallow in r²SCAN, and may ionise in a larger cell. Its form leaves a lasting rearrangement of the film. Its form is of a sort that in HSE06 is almost never as stable as charge +1, except in Ga-rich films with no In.", "LAK": 7.09, "HSE06": 6.77}, {"member": "cell 6, site 120, O 129 (InGaZn)", "note": "Its form leaves a lasting rearrangement of the film. Its form is of a sort that in HSE06 is almost never as stable as charge +1, except in Ga-rich films with no In.", "r²SCAN": 4.62, "LAK": 4.91, "HSE06": 4.62}, {"member": "cell 6, site 122, O 75 (Zn2)", "note": "Its form is of a sort that in HSE06 is almost never as stable as charge +1, except in Ga-rich films with no In.", "r²SCAN": 7.17, "LAK": 7.21, "HSE06": 7.26}, {"member": "cell 6, site 156, O 129 (InGaZn)", "note": "Its form is of a sort that in HSE06 is almost never as stable as charge +1, except in Ga-rich films with no In.", "r²SCAN": 5.94, "LAK": 6.24, "HSE06": 6.02}, {"note": "Its form leaves a lasting rearrangement of the film. Its form is of a sort that in HSE06 is almost never as stable as charge +1, except in Ga-rich films with no In."}, {"member": "cell 7, site 125, O 152 (GaZn)", "note": "Its form leaves a lasting rearrangement of the film. Its form is of a sort that in HSE06 is almost never as stable as charge +1, except in Ga-rich films with no In.", "r²SCAN": 5.88, "LAK": 5.73, "HSE06": 6.01}, {"member": "cell 7, site 139, O 117 (Zn3)", "note": "Its form is shallow in r²SCAN, and may ionise in a larger cell. Its form leaves a lasting rearrangement of the film. Its form is of a sort that in HSE06 is almost never as stable as charge +1, except in Ga-rich films with no In.", "r²SCAN": 5.25, "LAK": 5.64, "HSE06": 5.36}, {"member": "cell 7, site 89, O 120 (InZn2)", "note": "Its form is shallow in r²SCAN, and may ionise in a larger cell. Its form leaves a lasting rearrangement of the film. Its form is of a sort that in HSE06 is almost never as stable as charge +1, except in Ga-rich films with no In.", "r²SCAN": 4.28, "LAK": 4.58, "HSE06": 4.34}, {"member": "cell 8, site 121, O 141 (InZn2)", "note": "Its form is shallow in r²SCAN, and may ionise in a larger cell. Its form lies over another that a wider search found at its site. Its form is of a sort that in HSE06 is almost never as stable as charge +1, except in Ga-rich films with no In.", "r²SCAN": 5.2, "LAK": 5.14, "HSE06": 5.36}, {"member": "cell 8, site 130, O 99 (In2Zn)", "note": "Its form is shallow in r²SCAN, and may ionise in a larger cell. Its form leaves a lasting rearrangement of the film. Its form is of a sort that in HSE06 is almost never as stable as charge +1, except in Ga-rich films with no In.", "r²SCAN": 6.6, "LAK": 6.98, "HSE06": 6.52}, {"member": "cell 8, site 133, O 82 (Zn3)", "note": "Its form is shallow in r²SCAN, and may ionise in a larger cell. Its form leaves a lasting rearrangement of the film. Its form lies over another that a wider search found at its site. Its form is of a sort that in HSE06 is almost never as stable as charge +1, except in Ga-rich films with no In.", "r²SCAN": 5.07, "LAK": 5.35, "HSE06": 5.23}, {"member": "cell 8, site 79, O 90 (GaZn2)", "note": "Its form leaves a lasting rearrangement of the film. Its form is of a sort that in HSE06 is almost never as stable as charge +1, except in Ga-rich films with no In.", "r²SCAN": 5.81, "LAK": 6.1, "HSE06": 5.89}]}, {"quantity": "the size of ¹⁷O's C_Q at a hydroxyl's O at charge +1, in MHz", "methods_and_checks": ["Plane-wave PAW DFT in VASP 6.6.1, with the potentials In_d, Ga_d_GW, Zn, O and H, at 450 eV, in a periodic amorphous cell of about 72 metal atoms, made self-consistent at the one k-point (¼, ¼, ¼). Each run begins with a rough one in PBEsol, which in a charged cell gives a BRMIX warning, as it starts from neutral atoms. Every run is a single point at a structure that r²SCAN relaxed in our DFT code, in a cell that a learned potential had quenched. A defect's structure is a minimum from a search about one site. It needn't be the lowest there, nor its charge the stable one. The cell has one defect for about 100 O, and a uniform background cancels any charge. Its O are matched to the perfect film's by the least movement, which also names any vacant site, and a distance from the defect is from the nearest of that site and its H. r²SCAN and LAK are meta-GGAs, and HSE06 is a screened hybrid. A quadrupole coupling, as NMR sees it, is C_Q = eQV_zz/h, where V_zz is the largest principal value in size of the electric field gradient at the nucleus, with the atoms at rest and no spin. η is that tensor's asymmetry, from 0 to 1, and near 1 the sign of C_Q means little. Phys. 116, 1328, 2018), the last good to 8%. The cores are frozen, so their polarisation is left out. The atoms described are any H, any hydroxyl's O, the nearest metal to any H on metal and, where electrons are trapped, the nearby metal or pair of metals whose spheres gain most s electrons in r²SCAN. Beside an H, those must also match the metals that hold the electrons in our DFT code. If that leaves no O or no metal, the most changed one is added, which is that within 4 Å whose 1s level the defect moves most, up or down. In, Ga and Zn count as bonded to O within 2.65, 2.35 and 2.5 Å, and to H within 2.45, 2.2 and 2.25, and H to O within 1.3. Against PySCF's r²SCAN with all electrons in 11 small molecules, the gradients at In, Ga and Zn were on average 10 to 12% too small with the usual potentials, and 2 to 4% with semicore ones, which free the next s and p shells. With either they were about 4% too small at O, and 3% too large at H. In four cells of amorphous InGaZnO₄, semicore potentials raised In's by 10%, Ga's by 9% and Zn's by 4%. No value here is corrected for that. In five defects' cells with the usual potentials, a cutoff of 600 eV or four k-points moved an element's in r²SCAN by under 1% on average. No larger cell was tried, and no second code has repeated a film. Against seven measured couplings of Zn, Ga and O in crystalline oxides and hydroxides, r²SCAN's median miss was 20%, which misses our bar of 15%, LAK's 20% and HSE06's 18%. r²SCAN's were 20 to 26% too small at three Ga, 43% at the one Zn, and up to 17% too large at three O. With semicore potentials, which we tried afterwards, its median miss was 18%. We found none at In or H, or in a film."], "members": [{"r²SCAN": 5.45, "LAK": 5.66, "HSE06": 5.55}, {"member": "cell 1, site 132, O 127 (GaZn)", "note": "Its form lies over another that a wider search found at its site.", "r²SCAN": 7.35, "LAK": 7.16, "HSE06": 7.47}, {"member": "cell 1, site 132, from a later search, O 74 (InZn2)", "note": "Its form leaves a lasting rearrangement of the film.", "r²SCAN": 3.41, "LAK": 3.74, "HSE06": 3.4}, {"member": "cell 1, site 73, O 160 (InZn)", "r²SCAN": 6.58, "LAK": 6.35, "HSE06": 6.8}, {"member": "cell 1, site 81, O 77 (InZn2)", "note": "Its form lies over another that a wider search found at its site.", "r²SCAN": 4.57, "LAK": 4.82, "HSE06": 4.65}, {"member": "cell 2, site 103, O 82 (GaZn)", "note": "Its form leaves a lasting rearrangement of the film.", "r²SCAN": 4.79, "LAK": 4.71, "HSE06": 4.91}, {"member": "cell 2, site 115, O 90 (In2Zn)", "r²SCAN": 2.66, "LAK": 3.02, "HSE06": 2.65}, {"member": "cell 2, site 126, O 138 (In2Zn)", "r²SCAN": 6.31, "LAK": 6.67, "HSE06": 6.29}, {"member": "cell 2, site 153, O 123 (In2Zn)", "r²SCAN": 6.44, "LAK": 6.79, "HSE06": 6.41}, {"member": "cell 3, site 109, O 111 (InZn2)", "r²SCAN": 4.93, "LAK": 5.27, "HSE06": 4.97}, {"member": "cell 3, site 120, O 76 (Zn3)", "r²SCAN": 5.14, "LAK": 5.42, "HSE06": 5.22}, {"r²SCAN": 5.54, "LAK": 5.91, "HSE06": 5.55}, {"member": "cell 3, site 87, O 142 (InGaZn)", "r²SCAN": 5.67, "LAK": 5.93, "HSE06": 5.7}, {"note": "Its form leaves a lasting rearrangement of the film."}, {"member": "cell 4, site 136, O 152 (GaZn2)", "r²SCAN": 4.44, "LAK": 4.78, "HSE06": 4.46}, {"member": "cell 4, site 83, O 88 (GaZn)", "r²SCAN": 6.51, "LAK": 6.57, "HSE06": 6.63}, {"member": "cell 4, site 85, O 97 (InZn2)", "r²SCAN": 6.76, "HSE06": 6.8}, {"member": "cell 5, site 118, O 118 (InGa)", "r²SCAN": 7.65, "LAK": 7.35, "HSE06": 7.83}, {"member": "cell 5, site 159, O 147 (InZn2)", "r²SCAN": 4.81, "LAK": 5.03, "HSE06": 4.9}, {"member": "cell 5, site 79, O 131 (InZn2)", "r²SCAN": 5.42, "LAK": 5.78, "HSE06": 5.41}, {"member": "cell 5, site 81, O 160 (InZn2)", "r²SCAN": 6.79, "LAK": 7.08, "HSE06": 6.81}, {"note": "Its form lies over another that a wider search found at its site.", "r²SCAN": 4.29, "LAK": 4.62, "HSE06": 4.28}, {"note": "Its form leaves a lasting rearrangement of the film.", "r²SCAN": 4.41, "LAK": 4.69, "HSE06": 4.43}, {"member": "cell 6, site 120, O 76 (InZn2)", "r²SCAN": 3.83, "LAK": 4.19, "HSE06": 3.85}, {"member": "cell 6, site 122, O 103 (Zn3)", "note": "Its form leaves a lasting rearrangement of the film.", "r²SCAN": 6.62, "LAK": 6.9, "HSE06": 6.67}, {"r²SCAN": 5.66, "LAK": 5.87, "HSE06": 5.72}, {"r²SCAN": 6.56, "LAK": 6.71, "HSE06": 6.63}, {"member": "cell 7, site 125, O 120 (InGaZn)", "r²SCAN": 4.51, "LAK": 4.67, "HSE06": 4.55}, {"member": "cell 7, site 139, O 98 (InGaZn)", "r²SCAN": 5.79, "LAK": 6.01, "HSE06": 5.82}, {"member": "cell 7, site 89, O 109 (Zn3)", "r²SCAN": 5.44, "LAK": 5.42, "HSE06": 5.57}, {"member": "cell 8, site 121, O 77 (InGa)", "note": "Its form leaves a lasting rearrangement of the film.", "r²SCAN": 5.67, "LAK": 5.51, "HSE06": 5.84}, {"member": "cell 8, site 130, O 99 (In2Zn)", "r²SCAN": 6.75, "LAK": 7.14, "HSE06": 6.7}, {"member": "cell 8, site 133, O 82 (InZn2)", "note": "Its form leaves a lasting rearrangement of the film.", "r²SCAN": 3.83, "LAK": 3.99, "HSE06": 3.93}, {"member": "cell 8, site 79, O 96 (InGa)", "r²SCAN": 5.8, "LAK": 6.05, "HSE06": 5.85}]}, {"quantity": "the size of ¹⁷O's C_Q at the most changed O within 4 Å at charge −1, in MHz", "methods_and_checks": ["Plane-wave PAW DFT in VASP 6.6.1, with the potentials In_d, Ga_d_GW, Zn, O and H, at 450 eV, in a periodic amorphous cell of about 72 metal atoms, made self-consistent at the one k-point (¼, ¼, ¼). Each run begins with a rough one in PBEsol, which in a charged cell gives a BRMIX warning, as it starts from neutral atoms. Every run is a single point at a structure that r²SCAN relaxed in our DFT code, in a cell that a learned potential had quenched. A defect's structure is a minimum from a search about one site. It needn't be the lowest there, nor its charge the stable one. The cell has one defect for about 100 O, and a uniform background cancels any charge. Its O are matched to the perfect film's by the least movement, which also names any vacant site, and a distance from the defect is from the nearest of that site and its H. r²SCAN and LAK are meta-GGAs, and HSE06 is a screened hybrid. A quadrupole coupling, as NMR sees it, is C_Q = eQV_zz/h, where V_zz is the largest principal value in size of the electric field gradient at the nucleus, with the atoms at rest and no spin. η is that tensor's asymmetry, from 0 to 1, and near 1 the sign of C_Q means little. Phys. 116, 1328, 2018), the last good to 8%. The cores are frozen, so their polarisation is left out. The atoms described are any H, any hydroxyl's O, the nearest metal to any H on metal and, where electrons are trapped, the nearby metal or pair of metals whose spheres gain most s electrons in r²SCAN. Beside an H, those must also match the metals that hold the electrons in our DFT code. If that leaves no O or no metal, the most changed one is added, which is that within 4 Å whose 1s level the defect moves most, up or down. In, Ga and Zn count as bonded to O within 2.65, 2.35 and 2.5 Å, and to H within 2.45, 2.2 and 2.25, and H to O within 1.3. Against PySCF's r²SCAN with all electrons in 11 small molecules, the gradients at In, Ga and Zn were on average 10 to 12% too small with the usual potentials, and 2 to 4% with semicore ones, which free the next s and p shells. With either they were about 4% too small at O, and 3% too large at H. In four cells of amorphous InGaZnO₄, semicore potentials raised In's by 10%, Ga's by 9% and Zn's by 4%. No value here is corrected for that. In five defects' cells with the usual potentials, a cutoff of 600 eV or four k-points moved an element's in r²SCAN by under 1% on average. No larger cell was tried, and no second code has repeated a film. Against seven measured couplings of Zn, Ga and O in crystalline oxides and hydroxides, r²SCAN's median miss was 20%, which misses our bar of 15%, LAK's 20% and HSE06's 18%. r²SCAN's were 20 to 26% too small at three Ga, 43% at the one Zn, and up to 17% too large at three O. With semicore potentials, which we tried afterwards, its median miss was 18%. We found none at In or H, or in a film."], "members": [{"note": "Its form is of a sort that usually isn't the lowest at this charge.", "r²SCAN": 2.43, "LAK": 2.18, "HSE06": 2.63}, {"member": "cell 1, site 132, O 148 (In2Zn2)", "note": "Its form leaves a lasting rearrangement of the film. Its form is of a sort that usually isn't the lowest at this charge.", "r²SCAN": 2.66, "LAK": 2.49, "HSE06": 2.77}, {"member": "cell 1, site 73, O 131 (In3Zn)", "note": "Its form is of a sort that usually isn't the lowest at this charge.", "r²SCAN": 1.69, "LAK": 1.64, "HSE06": 1.79}, {"member": "cell 1, site 81, O 103 (In2GaZn)", "note": "Its form leaves a lasting rearrangement of the film. Its form is of a sort that usually isn't the lowest at this charge.", "r²SCAN": 3.28, "LAK": 3.02, "HSE06": 3.47}, {"member": "cell 2, site 103, O 85 (InGaZn2)", "note": "Its form is of a sort that usually isn't the lowest at this charge.", "r²SCAN": 2.04, "LAK": 2.05, "HSE06": 2.1}, {"member": "cell 2, site 115, O 154 (Ga2Zn)", "note": "Its form leaves a lasting rearrangement of the film. Its form is of a sort that usually isn't the lowest at this charge.", "r²SCAN": 4.34, "LAK": 4.07, "HSE06": 4.52}, {"member": "cell 2, site 126, O 113 (In2Zn2)", "note": "Its form leaves a lasting rearrangement of the film. Its form is of a sort that usually isn't the lowest at this charge.", "r²SCAN": 2.37, "LAK": 2.27, "HSE06": 2.43}, {"member": "cell 2, site 153, O 128 (In2Ga)", "note": "Its form leaves a lasting rearrangement of the film. Its form is of a sort that usually isn't the lowest at this charge.", "r²SCAN": 3.8, "LAK": 3.57, "HSE06": 4.0}, {"member": "cell 3, site 109, O 154 (In2Zn2)", "note": "Its form leaves a lasting rearrangement of the film. Its form is of a sort that usually isn't the lowest at this charge.", "r²SCAN": 3.18, "LAK": 3.03, "HSE06": 3.33}, {"member": "cell 3, site 120, O 73 (GaZn3)", "note": "Its form leaves a lasting rearrangement of the film. Its form is of a sort that usually isn't the lowest at this charge.", "r²SCAN": 3.5, "LAK": 3.36, "HSE06": 3.71}, {"member": "cell 3, site 122, O 156 (In4)", "note": "Its form leaves a lasting rearrangement of the film. Its form is of a sort that usually isn't the lowest at this charge.", "r²SCAN": 3.34, "LAK": 3.16, "HSE06": 3.51}, {"note": "Its form is of a sort that usually isn't the lowest at this charge.", "r²SCAN": 2.91, "LAK": 2.86, "HSE06": 3.04}, {"note": "Its form leaves a lasting rearrangement of the film. Its form is of a sort that usually isn't the lowest at this charge.", "r²SCAN": 2.62, "LAK": 2.41, "HSE06": 2.8}, {"member": "cell 4, site 136, O 136 (InGaZn)", "note": "Its form is of a sort that usually isn't the lowest at this charge.", "r²SCAN": 3.8, "LAK": 3.55, "HSE06": 4.0}, {"member": "cell 4, site 83, O 93 (InGaZn2)", "note": "Its form is of a sort that usually isn't the lowest at this charge.", "r²SCAN": 3.98, "LAK": 3.8, "HSE06": 4.14}, {"member": "cell 4, site 85, O 118 (InGaZn2)", "note": "Its form is of a sort that usually isn't the lowest at this charge.", "r²SCAN": 2.94, "LAK": 2.74, "HSE06": 3.12}, {"member": "cell 5, site 118, O 117 (InGaZn)", "note": "Its form is of a sort that usually isn't the lowest at this charge.", "r²SCAN": 5.54, "LAK": 5.21, "HSE06": 5.7}, {"note": "Its form is of a sort that usually isn't the lowest at this charge.", "r²SCAN": 4.65, "LAK": 4.36, "HSE06": 4.83}, {"member": "cell 5, site 79, O 110 (InGa2)", "note": "Its form is of a sort that usually isn't the lowest at this charge.", "r²SCAN": 4.85, "LAK": 4.57, "HSE06": 5.01}, {"member": "cell 5, site 81, O 154 (In2GaZn)", "note": "Its form is of a sort that usually isn't the lowest at this charge.", "r²SCAN": 1.33, "LAK": 1.28, "HSE06": 1.43}, {"member": "cell 6, site 116, O 113 (In2Zn3)", "note": "Its form is of a sort that usually isn't the lowest at this charge.", "r²SCAN": 1.11, "LAK": 1.09, "HSE06": 1.16}, {"member": "cell 6, site 120, O 159 (InGaZn2)", "note": "Its form is of a sort that usually isn't the lowest at this charge.", "r²SCAN": 2.89, "LAK": 2.75, "HSE06": 3.02}, {"member": "cell 6, site 122, O 75 (In2Zn2)", "note": "Its form is of a sort that usually isn't the lowest at this charge.", "r²SCAN": 1.76, "LAK": 1.55, "HSE06": 1.95}, {"member": "cell 6, site 156, O 132 (In2Ga)", "note": "Its form is of a sort that usually isn't the lowest at this charge.", "r²SCAN": 3.32, "LAK": 3.07, "HSE06": 3.51}, {"note": "Its form lies over another that a wider search found at its site. Its form is of a sort that usually isn't the lowest at this charge.", "r²SCAN": 5.23, "LAK": 4.96, "HSE06": 5.42}, {"note": "Its form leaves a lasting rearrangement of the film. Its form is of a sort that usually isn't the lowest at this charge.", "r²SCAN": 5.11, "LAK": 4.79, "HSE06": 5.32}, {"member": "cell 7, site 125, O 99 (In2Ga)", "note": "Its form is of a sort that usually isn't the lowest at this charge.", "r²SCAN": 4.86, "LAK": 4.52, "HSE06": 5.09}, {"member": "cell 7, site 139, O 129 (In2Ga)", "note": "Its form leaves a lasting rearrangement of the film. Its form is of a sort that usually isn't the lowest at this charge.", "r²SCAN": 5.03, "LAK": 4.79, "HSE06": 5.21}, {"member": "cell 7, site 89, O 135 (GaZn2)", "note": "Its form is of a sort that usually isn't the lowest at this charge.", "r²SCAN": 4.77, "LAK": 4.43}, {"member": "cell 8, site 121, O 146 (InGaZn)", "note": "Its form leaves a lasting rearrangement of the film. Its form is of a sort that usually isn't the lowest at this charge.", "r²SCAN": 4.25, "LAK": 3.89, "HSE06": 4.43}, {"member": "cell 8, site 130, O 126 (InGa2)", "note": "Its form is of a sort that usually isn't the lowest at this charge.", "r²SCAN": 5.26, "LAK": 4.87, "HSE06": 5.49}, {"member": "cell 8, site 133, O 81 (Zn4)", "note": "Its form is of a sort that usually isn't the lowest at this charge.", "r²SCAN": 1.82, "LAK": 1.7, "HSE06": 1.9}, {"member": "cell 8, site 79, O 85 (InGa2)", "note": "Its form leaves a lasting rearrangement of the film. Its form is of a sort that usually isn't the lowest at this charge.", "r²SCAN": 4.75, "LAK": 4.37, "HSE06": 4.99}]}, {"quantity": "the size of ⁶⁷Zn's C_Q at the most changed metal within 4 Å at charge +1, in MHz", "methods_and_checks": ["Plane-wave PAW DFT in VASP 6.6.1, with the potentials In_d, Ga_d_GW, Zn, O and H, at 450 eV, in a periodic amorphous cell of about 72 metal atoms, made self-consistent at the one k-point (¼, ¼, ¼). Each run begins with a rough one in PBEsol, which in a charged cell gives a BRMIX warning, as it starts from neutral atoms. Every run is a single point at a structure that r²SCAN relaxed in our DFT code, in a cell that a learned potential had quenched. A defect's structure is a minimum from a search about one site. It needn't be the lowest there, nor its charge the stable one. The cell has one defect for about 100 O, and a uniform background cancels any charge. Its O are matched to the perfect film's by the least movement, which also names any vacant site, and a distance from the defect is from the nearest of that site and its H. r²SCAN and LAK are meta-GGAs, and HSE06 is a screened hybrid. A quadrupole coupling, as NMR sees it, is C_Q = eQV_zz/h, where V_zz is the largest principal value in size of the electric field gradient at the nucleus, with the atoms at rest and no spin. η is that tensor's asymmetry, from 0 to 1, and near 1 the sign of C_Q means little. Phys. 116, 1328, 2018), the last good to 8%. The cores are frozen, so their polarisation is left out. The atoms described are any H, any hydroxyl's O, the nearest metal to any H on metal and, where electrons are trapped, the nearby metal or pair of metals whose spheres gain most s electrons in r²SCAN. Beside an H, those must also match the metals that hold the electrons in our DFT code. If that leaves no O or no metal, the most changed one is added, which is that within 4 Å whose 1s level the defect moves most, up or down. In, Ga and Zn count as bonded to O within 2.65, 2.35 and 2.5 Å, and to H within 2.45, 2.2 and 2.25, and H to O within 1.3. Against PySCF's r²SCAN with all electrons in 11 small molecules, the gradients at In, Ga and Zn were on average 10 to 12% too small with the usual potentials, and 2 to 4% with semicore ones, which free the next s and p shells. With either they were about 4% too small at O, and 3% too large at H. In four cells of amorphous InGaZnO₄, semicore potentials raised In's by 10%, Ga's by 9% and Zn's by 4%. No value here is corrected for that. In five defects' cells with the usual potentials, a cutoff of 600 eV or four k-points moved an element's in r²SCAN by under 1% on average. No larger cell was tried, and no second code has repeated a film. Against seven measured couplings of Zn, Ga and O in crystalline oxides and hydroxides, r²SCAN's median miss was 20%, which misses our bar of 15%, LAK's 20% and HSE06's 18%. r²SCAN's were 20 to 26% too small at three Ga, 43% at the one Zn, and up to 17% too large at three O. With semicore potentials, which we tried afterwards, its median miss was 18%. We found none at In or H, or in a film."], "members": [{"r²SCAN": 17.0, "LAK": 17.3, "HSE06": 17.4}, {"member": "cell 1, site 132, Zn 38 (4 O)", "note": "Its form lies over another that a wider search found at its site.", "r²SCAN": 14.7, "LAK": 14.9, "HSE06": 15.4}, {"member": "cell 1, site 132, from a later search, Zn 51 (4 O)", "note": "Its form leaves a lasting rearrangement of the film.", "r²SCAN": 21.2, "LAK": 21.4, "HSE06": 21.9}, {"member": "cell 1, site 73, Zn 40 (4 O)", "r²SCAN": 27.3, "LAK": 27.8, "HSE06": 27.6}, {"member": "cell 1, site 81, Zn 51 (4 O)", "note": "Its form lies over another that a wider search found at its site.", "r²SCAN": 27.3, "LAK": 27.6, "HSE06": 28.5}, {"member": "cell 2, site 115, Zn 42 (4 O)", "r²SCAN": 20.7, "LAK": 21.1, "HSE06": 21.6}, {"member": "cell 2, site 126, Zn 58 (4 O)", "r²SCAN": 12.6, "HSE06": 12.9}, {"member": "cell 3, site 109, Zn 46 (4 O)", "r²SCAN": 14.7, "LAK": 15.0, "HSE06": 15.1}, {"member": "cell 5, site 159, Zn 68 (4 O)", "LAK": 22.6, "HSE06": 22.9}, {"member": "cell 5, site 79, Zn 48 (4 O)", "r²SCAN": 29.3, "LAK": 29.8, "HSE06": 29.8}, {"member": "cell 5, site 81, Zn 55 (4 O)", "r²SCAN": 15.7, "LAK": 16.1, "HSE06": 16.3}, {"member": "cell 6, site 116, Zn 44 (3 O)", "note": "Its form lies over another that a wider search found at its site.", "r²SCAN": 50.0, "LAK": 50.8, "HSE06": 50.6}, {"member": "cell 6, site 116, from a later search, Zn 44 (4 O)", "note": "Its form leaves a lasting rearrangement of the film.", "r²SCAN": 34.3, "LAK": 35.0, "HSE06": 34.7}, {"member": "cell 6, site 120, Zn 66 (4 O)", "r²SCAN": 19.3, "LAK": 19.5, "HSE06": 19.9}, {"member": "cell 6, site 122, Zn 51 (4 O)", "note": "Its form leaves a lasting rearrangement of the film.", "r²SCAN": 17.0, "LAK": 17.2, "HSE06": 17.4}, {"member": "cell 7, site 89, Zn 70 (4 O)", "r²SCAN": 27.9, "LAK": 28.5, "HSE06": 28.4}, {"member": "cell 8, site 133, Zn 43 (4 O)", "note": "Its form leaves a lasting rearrangement of the film.", "r²SCAN": 20.7, "LAK": 20.8, "HSE06": 21.3}]}, {"quantity": "the size of ⁶⁷Zn's C_Q at the nearest metal to an H on metal at charge −1, in MHz", "methods_and_checks": ["Plane-wave PAW DFT in VASP 6.6.1, with the potentials In_d, Ga_d_GW, Zn, O and H, at 450 eV, in a periodic amorphous cell of about 72 metal atoms, made self-consistent at the one k-point (¼, ¼, ¼). Each run begins with a rough one in PBEsol, which in a charged cell gives a BRMIX warning, as it starts from neutral atoms. Every run is a single point at a structure that r²SCAN relaxed in our DFT code, in a cell that a learned potential had quenched. A defect's structure is a minimum from a search about one site. It needn't be the lowest there, nor its charge the stable one. The cell has one defect for about 100 O, and a uniform background cancels any charge. Its O are matched to the perfect film's by the least movement, which also names any vacant site, and a distance from the defect is from the nearest of that site and its H. r²SCAN and LAK are meta-GGAs, and HSE06 is a screened hybrid. A quadrupole coupling, as NMR sees it, is C_Q = eQV_zz/h, where V_zz is the largest principal value in size of the electric field gradient at the nucleus, with the atoms at rest and no spin. η is that tensor's asymmetry, from 0 to 1, and near 1 the sign of C_Q means little. Phys. 116, 1328, 2018), the last good to 8%. The cores are frozen, so their polarisation is left out. The atoms described are any H, any hydroxyl's O, the nearest metal to any H on metal and, where electrons are trapped, the nearby metal or pair of metals whose spheres gain most s electrons in r²SCAN. Beside an H, those must also match the metals that hold the electrons in our DFT code. If that leaves no O or no metal, the most changed one is added, which is that within 4 Å whose 1s level the defect moves most, up or down. In, Ga and Zn count as bonded to O within 2.65, 2.35 and 2.5 Å, and to H within 2.45, 2.2 and 2.25, and H to O within 1.3. Against PySCF's r²SCAN with all electrons in 11 small molecules, the gradients at In, Ga and Zn were on average 10 to 12% too small with the usual potentials, and 2 to 4% with semicore ones, which free the next s and p shells. With either they were about 4% too small at O, and 3% too large at H. In four cells of amorphous InGaZnO₄, semicore potentials raised In's by 10%, Ga's by 9% and Zn's by 4%. No value here is corrected for that. In five defects' cells with the usual potentials, a cutoff of 600 eV or four k-points moved an element's in r²SCAN by under 1% on average. No larger cell was tried, and no second code has repeated a film. Against seven measured couplings of Zn, Ga and O in crystalline oxides and hydroxides, r²SCAN's median miss was 20%, which misses our bar of 15%, LAK's 20% and HSE06's 18%. r²SCAN's were 20 to 26% too small at three Ga, 43% at the one Zn, and up to 17% too large at three O. With semicore potentials, which we tried afterwards, its median miss was 18%. We found none at In or H, or in a film."], "members": [{"member": "cell 1, site 73, Zn 55 (3 O and 1 H)", "note": "Its form is of a sort that usually isn't the lowest at this charge.", "r²SCAN": 19.7, "LAK": 20.0}, {"member": "cell 1, site 81, Zn 61 (4 O and 1 H)", "note": "Its form leaves a lasting rearrangement of the film. Its form is of a sort that usually isn't the lowest at this charge.", "r²SCAN": 24.1, "LAK": 24.7, "HSE06": 24.6}, {"member": "cell 2, site 115, Zn 44 (3 O and 1 H)", "note": "Its form leaves a lasting rearrangement of the film. Its form is of a sort that usually isn't the lowest at this charge.", "r²SCAN": 18.0, "LAK": 18.3, "HSE06": 18.6}, {"member": "cell 2, site 126, Zn 58 (3 O and 1 H)", "note": "Its form leaves a lasting rearrangement of the film. Its form is of a sort that usually isn't the lowest at this charge.", "r²SCAN": 34.1, "LAK": 34.5, "HSE06": 34.8}, {"member": "cell 3, site 120, Zn 44 (4 O and 1 H)", "note": "Its form leaves a lasting rearrangement of the film. Its form is of a sort that usually isn't the lowest at this charge.", "r²SCAN": 26.9, "LAK": 27.8, "HSE06": 27.8}, {"member": "cell 3, site 122, Zn 55 (3 O and 1 H)", "note": "Its form leaves a lasting rearrangement of the film. Its form is of a sort that usually isn't the lowest at this charge.", "r²SCAN": 35.3, "LAK": 35.4, "HSE06": 36.7}, {"member": "cell 3, site 87, Zn 64 (5 O and 1 H)", "note": "Its form is of a sort that usually isn't the lowest at this charge.", "r²SCAN": 11.4, "LAK": 11.8, "HSE06": 11.7}, {"member": "cell 4, site 136, Zn 46 (3 O and 1 H)", "note": "Its form is of a sort that usually isn't the lowest at this charge.", "r²SCAN": 21.4, "LAK": 21.9, "HSE06": 22.0}, {"member": "cell 4, site 83, Zn 49 (4 O and 1 H)", "note": "Its form is of a sort that usually isn't the lowest at this charge.", "r²SCAN": 25.6, "LAK": 26.5, "HSE06": 26.5}, {"member": "cell 4, site 85, Zn 48 (3 O and 1 H)", "note": "Its form is of a sort that usually isn't the lowest at this charge.", "r²SCAN": 30.7, "LAK": 31.6, "HSE06": 31.5}, {"member": "cell 5, site 118, Zn 70 (3 O and 1 H)", "note": "Its form is of a sort that usually isn't the lowest at this charge.", "r²SCAN": 12.8, "HSE06": 13.5}, {"member": "cell 5, site 79, Zn 44 (3 O and 1 H)", "note": "Its form is of a sort that usually isn't the lowest at this charge.", "r²SCAN": 20.5, "HSE06": 21.4}, {"member": "cell 6, site 116, Zn 47 (3 O and 1 H)", "note": "Its form is of a sort that usually isn't the lowest at this charge.", "r²SCAN": 16.9, "LAK": 17.1, "HSE06": 17.3}, {"member": "cell 6, site 120, Zn 66 (4 O and 1 H)", "note": "Its form is of a sort that usually isn't the lowest at this charge.", "r²SCAN": 5.6, "LAK": 6.0, "HSE06": 5.9}, {"member": "cell 6, site 122, Zn 37 (3 O and 1 H)", "note": "Its form is of a sort that usually isn't the lowest at this charge.", "r²SCAN": 44.0, "LAK": 44.8, "HSE06": 44.4}, {"note": "Its form lies over another that a wider search found at its site. Its form is of a sort that usually isn't the lowest at this charge.", "r²SCAN": 16.0, "LAK": 16.5, "HSE06": 17.0}, {"note": "Its form leaves a lasting rearrangement of the film. Its form is of a sort that usually isn't the lowest at this charge.", "r²SCAN": 19.0, "LAK": 19.4, "HSE06": 19.8}, {"member": "cell 7, site 125, Zn 39 (3 O and 1 H)", "note": "Its form is of a sort that usually isn't the lowest at this charge.", "r²SCAN": 9.0, "LAK": 9.3, "HSE06": 9.6}, {"member": "cell 7, site 139, Zn 65 (3 O and 1 H)", "note": "Its form leaves a lasting rearrangement of the film. Its form is of a sort that usually isn't the lowest at this charge.", "r²SCAN": 18.0, "LAK": 18.6, "HSE06": 18.9}, {"member": "cell 7, site 89, Zn 68 (3 O and 1 H)", "note": "Its form is of a sort that usually isn't the lowest at this charge.", "r²SCAN": 24.6, "LAK": 24.9, "HSE06": 25.4}, {"member": "cell 8, site 121, Zn 49 (3 O and 1 H)", "note": "Its form leaves a lasting rearrangement of the film. Its form is of a sort that usually isn't the lowest at this charge.", "r²SCAN": 12.8, "LAK": 12.9, "HSE06": 13.2}, {"member": "cell 8, site 133, Zn 42 (4 O and 1 H)", "note": "Its form is of a sort that usually isn't the lowest at this charge.", "r²SCAN": 11.5, "LAK": 12.0, "HSE06": 12.2}]}, {"quantity": "the size of ⁶⁷Zn's C_Q at a metal with a share of the trapped electrons at charge −1 (with two electrons trapped on metals), in MHz", "methods_and_checks": ["Plane-wave PAW DFT in VASP 6.6.1, with the potentials In_d, Ga_d_GW, Zn, O and H, at 450 eV, in a periodic amorphous cell of about 72 metal atoms, made self-consistent at the one k-point (¼, ¼, ¼). Each run begins with a rough one in PBEsol, which in a charged cell gives a BRMIX warning, as it starts from neutral atoms. Every run is a single point at a structure that r²SCAN relaxed in our DFT code, in a cell that a learned potential had quenched. A defect's structure is a minimum from a search about one site. It needn't be the lowest there, nor its charge the stable one. The cell has one defect for about 100 O, and a uniform background cancels any charge. Its O are matched to the perfect film's by the least movement, which also names any vacant site, and a distance from the defect is from the nearest of that site and its H. r²SCAN and LAK are meta-GGAs, and HSE06 is a screened hybrid. A quadrupole coupling, as NMR sees it, is C_Q = eQV_zz/h, where V_zz is the largest principal value in size of the electric field gradient at the nucleus, with the atoms at rest and no spin. η is that tensor's asymmetry, from 0 to 1, and near 1 the sign of C_Q means little. Phys. 116, 1328, 2018), the last good to 8%. The cores are frozen, so their polarisation is left out. The atoms described are any H, any hydroxyl's O, the nearest metal to any H on metal and, where electrons are trapped, the nearby metal or pair of metals whose spheres gain most s electrons in r²SCAN. Beside an H, those must also match the metals that hold the electrons in our DFT code. If that leaves no O or no metal, the most changed one is added, which is that within 4 Å whose 1s level the defect moves most, up or down. In, Ga and Zn count as bonded to O within 2.65, 2.35 and 2.5 Å, and to H within 2.45, 2.2 and 2.25, and H to O within 1.3. Against PySCF's r²SCAN with all electrons in 11 small molecules, the gradients at In, Ga and Zn were on average 10 to 12% too small with the usual potentials, and 2 to 4% with semicore ones, which free the next s and p shells. With either they were about 4% too small at O, and 3% too large at H. In four cells of amorphous InGaZnO₄, semicore potentials raised In's by 10%, Ga's by 9% and Zn's by 4%. No value here is corrected for that. In five defects' cells with the usual potentials, a cutoff of 600 eV or four k-points moved an element's in r²SCAN by under 1% on average. No larger cell was tried, and no second code has repeated a film. Against seven measured couplings of Zn, Ga and O in crystalline oxides and hydroxides, r²SCAN's median miss was 20%, which misses our bar of 15%, LAK's 20% and HSE06's 18%. r²SCAN's were 20 to 26% too small at three Ga, 43% at the one Zn, and up to 17% too large at three O. With semicore potentials, which we tried afterwards, its median miss was 18%. We found none at In or H, or in a film."], "members": [{"member": "cell 1, site 73, Zn 65 (3 O)", "note": "Its form lies over another that a wider search found at its site. Its form is of a sort that in HSE06 is almost never as stable as charge +1, except in Ga-rich films with no In.", "r²SCAN": 22.3, "LAK": 23.2, "HSE06": 23.1}, {"member": "cell 1, site 81, Zn 37 (3 O)", "note": "Its form is of a sort that in HSE06 is almost never as stable as charge +1, except in Ga-rich films with no In.", "r²SCAN": 29.6, "LAK": 30.5, "HSE06": 30.8}, {"member": "cell 2, site 126, Zn 58 (3 O)", "note": "Its form leaves a lasting rearrangement of the film. Its form lies over another that a wider search found at its site. Its form is of a sort that in HSE06 is almost never as stable as charge +1, except in Ga-rich films with no In.", "r²SCAN": 20.0, "LAK": 20.9}, {"member": "cell 2, site 153, Zn 65 (3 O)", "note": "Its form is of a sort that in HSE06 is almost never as stable as charge +1, except in Ga-rich films with no In.", "r²SCAN": 21.5, "LAK": 21.3, "HSE06": 21.5}, {"member": "cell 3, site 109, Zn 40 (3 O)", "note": "Its form is shallow in r²SCAN, and may ionise in a larger cell. Its form is of a sort that in HSE06 is almost never as stable as charge +1, except in Ga-rich films with no In.", "r²SCAN": 11.3, "LAK": 12.4, "HSE06": 12.4}, {"member": "cell 4, site 136, Zn 46 (3 O)", "note": "Its form leaves a lasting rearrangement of the film. Its form lies over another that a wider search found at its site. Its form is of a sort that in HSE06 is almost never as stable as charge +1, except in Ga-rich films with no In.", "r²SCAN": 25.2, "LAK": 25.6, "HSE06": 25.9}, {"member": "cell 4, site 85, Zn 68 (3 O)", "note": "Its form leaves a lasting rearrangement of the film. Its form is of a sort that in HSE06 is almost never as stable as charge +1, except in Ga-rich films with no In.", "r²SCAN": 14.6, "LAK": 14.8, "HSE06": 15.0}, {"member": "cell 5, site 118, Zn 51 (3 O)", "note": "Its form leaves a lasting rearrangement of the film. Its form lies over another that a wider search found at its site. Its form is of a sort that in HSE06 is almost never as stable as charge +1, except in Ga-rich films with no In.", "r²SCAN": 22.0, "LAK": 22.9, "HSE06": 23.3}, {"member": "cell 7, site 125, Zn 51 (3 O)", "note": "Its form leaves a lasting rearrangement of the film. Its form is of a sort that in HSE06 is almost never as stable as charge +1, except in Ga-rich films with no In.", "r²SCAN": 28.2, "LAK": 28.6, "HSE06": 28.8}, {"member": "cell 7, site 139, Zn 65 (3 O)", "note": "Its form is shallow in r²SCAN, and may ionise in a larger cell. Its form leaves a lasting rearrangement of the film. Its form is of a sort that in HSE06 is almost never as stable as charge +1, except in Ga-rich films with no In.", "r²SCAN": 13.8, "LAK": 14.4, "HSE06": 15.0}, {"member": "cell 8, site 133, Zn 43 (3 O)", "note": "Its form is shallow in r²SCAN, and may ionise in a larger cell. Its form leaves a lasting rearrangement of the film. Its form lies over another that a wider search found at its site. Its form is of a sort that in HSE06 is almost never as stable as charge +1, except in Ga-rich films with no In.", "r²SCAN": 30.5, "LAK": 31.1, "HSE06": 31.3}]}, {"quantity": "the size of ¹¹⁵In's C_Q at the most changed metal within 4 Å at charge +1, in MHz", "methods_and_checks": ["Plane-wave PAW DFT in VASP 6.6.1, with the potentials In_d, Ga_d_GW, Zn, O and H, at 450 eV, in a periodic amorphous cell of about 72 metal atoms, made self-consistent at the one k-point (¼, ¼, ¼). Each run begins with a rough one in PBEsol, which in a charged cell gives a BRMIX warning, as it starts from neutral atoms. Every run is a single point at a structure that r²SCAN relaxed in our DFT code, in a cell that a learned potential had quenched. A defect's structure is a minimum from a search about one site. It needn't be the lowest there, nor its charge the stable one. The cell has one defect for about 100 O, and a uniform background cancels any charge. Its O are matched to the perfect film's by the least movement, which also names any vacant site, and a distance from the defect is from the nearest of that site and its H. r²SCAN and LAK are meta-GGAs, and HSE06 is a screened hybrid. A quadrupole coupling, as NMR sees it, is C_Q = eQV_zz/h, where V_zz is the largest principal value in size of the electric field gradient at the nucleus, with the atoms at rest and no spin. η is that tensor's asymmetry, from 0 to 1, and near 1 the sign of C_Q means little. Phys. 116, 1328, 2018), the last good to 8%. The cores are frozen, so their polarisation is left out. The atoms described are any H, any hydroxyl's O, the nearest metal to any H on metal and, where electrons are trapped, the nearby metal or pair of metals whose spheres gain most s electrons in r²SCAN. Beside an H, those must also match the metals that hold the electrons in our DFT code. If that leaves no O or no metal, the most changed one is added, which is that within 4 Å whose 1s level the defect moves most, up or down. In, Ga and Zn count as bonded to O within 2.65, 2.35 and 2.5 Å, and to H within 2.45, 2.2 and 2.25, and H to O within 1.3. Against PySCF's r²SCAN with all electrons in 11 small molecules, the gradients at In, Ga and Zn were on average 10 to 12% too small with the usual potentials, and 2 to 4% with semicore ones, which free the next s and p shells. With either they were about 4% too small at O, and 3% too large at H. In four cells of amorphous InGaZnO₄, semicore potentials raised In's by 10%, Ga's by 9% and Zn's by 4%. No value here is corrected for that. In five defects' cells with the usual potentials, a cutoff of 600 eV or four k-points moved an element's in r²SCAN by under 1% on average. No larger cell was tried, and no second code has repeated a film. Against seven measured couplings of Zn, Ga and O in crystalline oxides and hydroxides, r²SCAN's median miss was 20%, which misses our bar of 15%, LAK's 20% and HSE06's 18%. r²SCAN's were 20 to 26% too small at three Ga, 43% at the one Zn, and up to 17% too large at three O. With semicore potentials, which we tried afterwards, its median miss was 18%. We found none at In or H, or in a film."], "members": [{"member": "cell 2, site 103, In 16 (6 O)", "note": "Its form leaves a lasting rearrangement of the film.", "LAK": 111.0, "HSE06": 119.0}, {"member": "cell 2, site 153, In 13 (5 O)", "r²SCAN": 228.0, "LAK": 227.0, "HSE06": 242.0}, {"note": "Its form leaves a lasting rearrangement of the film."}, {"member": "cell 4, site 85, In 2 (6 O)", "r²SCAN": 220.0, "LAK": 221.0, "HSE06": 230.0}, {"r²SCAN": 100.0}, {"member": "cell 8, site 130, In 0 (6 O)", "r²SCAN": 337.0, "LAK": 334.0, "HSE06": 356.0}]}, {"quantity": "the size of ¹¹⁵In's C_Q at the nearest metal to an H on metal at charge −1, in MHz", "methods_and_checks": ["Plane-wave PAW DFT in VASP 6.6.1, with the potentials In_d, Ga_d_GW, Zn, O and H, at 450 eV, in a periodic amorphous cell of about 72 metal atoms, made self-consistent at the one k-point (¼, ¼, ¼). Each run begins with a rough one in PBEsol, which in a charged cell gives a BRMIX warning, as it starts from neutral atoms. Every run is a single point at a structure that r²SCAN relaxed in our DFT code, in a cell that a learned potential had quenched. A defect's structure is a minimum from a search about one site. It needn't be the lowest there, nor its charge the stable one. The cell has one defect for about 100 O, and a uniform background cancels any charge. Its O are matched to the perfect film's by the least movement, which also names any vacant site, and a distance from the defect is from the nearest of that site and its H. r²SCAN and LAK are meta-GGAs, and HSE06 is a screened hybrid. A quadrupole coupling, as NMR sees it, is C_Q = eQV_zz/h, where V_zz is the largest principal value in size of the electric field gradient at the nucleus, with the atoms at rest and no spin. η is that tensor's asymmetry, from 0 to 1, and near 1 the sign of C_Q means little. Phys. 116, 1328, 2018), the last good to 8%. The cores are frozen, so their polarisation is left out. The atoms described are any H, any hydroxyl's O, the nearest metal to any H on metal and, where electrons are trapped, the nearby metal or pair of metals whose spheres gain most s electrons in r²SCAN. Beside an H, those must also match the metals that hold the electrons in our DFT code. If that leaves no O or no metal, the most changed one is added, which is that within 4 Å whose 1s level the defect moves most, up or down. In, Ga and Zn count as bonded to O within 2.65, 2.35 and 2.5 Å, and to H within 2.45, 2.2 and 2.25, and H to O within 1.3. Against PySCF's r²SCAN with all electrons in 11 small molecules, the gradients at In, Ga and Zn were on average 10 to 12% too small with the usual potentials, and 2 to 4% with semicore ones, which free the next s and p shells. With either they were about 4% too small at O, and 3% too large at H. In four cells of amorphous InGaZnO₄, semicore potentials raised In's by 10%, Ga's by 9% and Zn's by 4%. No value here is corrected for that. In five defects' cells with the usual potentials, a cutoff of 600 eV or four k-points moved an element's in r²SCAN by under 1% on average. No larger cell was tried, and no second code has repeated a film. Against seven measured couplings of Zn, Ga and O in crystalline oxides and hydroxides, r²SCAN's median miss was 20%, which misses our bar of 15%, LAK's 20% and HSE06's 18%. r²SCAN's were 20 to 26% too small at three Ga, 43% at the one Zn, and up to 17% too large at three O. With semicore potentials, which we tried afterwards, its median miss was 18%. We found none at In or H, or in a film."], "members": [{"member": "cell 2, site 153, In 10 (5 O and 1 H)", "note": "Its form leaves a lasting rearrangement of the film. Its form is of a sort that usually isn't the lowest at this charge.", "r²SCAN": 342.0, "LAK": 342.0, "HSE06": 355.0}, {"note": "Its form leaves a lasting rearrangement of the film. Its form is of a sort that usually isn't the lowest at this charge.", "r²SCAN": 126.0, "LAK": 127.0, "HSE06": 129.0}], "agreement": {"margin": 2.0, "all methods": {"on_each_member's_sign": {"agree": 2, "disagree": 0}, "on_each_pair's_order": {"agree": 1, "disagree": 0}}, "LAK against r²SCAN": {"on_each_member's_sign": {"agree": 2, "disagree": 0}, "on_each_pair's_order": {"agree": 1, "disagree": 0}, "mean_difference": 0.5, "mean_absolute_difference_as_percent_of_the_mean_size": 0.2, "mean_absolute_difference_in_changes_between_members_as_percent_of_their_mean_size": 0.5}, "HSE06 against r²SCAN": {"on_each_member's_sign": {"agree": 2, "disagree": 0}, "on_each_pair's_order": {"agree": 1, "disagree": 0}, "mean_difference": 8.0, "mean_absolute_difference_as_percent_of_the_mean_size": 3.4, "mean_absolute_difference_in_changes_between_members_as_percent_of_their_mean_size": 4.6}}}, {"quantity": "the size of ⁷¹Ga's C_Q at the most changed metal within 4 Å at charge +1, in MHz", "methods_and_checks": ["Plane-wave PAW DFT in VASP 6.6.1, with the potentials In_d, Ga_d_GW, Zn, O and H, at 450 eV, in a periodic amorphous cell of about 72 metal atoms, made self-consistent at the one k-point (¼, ¼, ¼). Each run begins with a rough one in PBEsol, which in a charged cell gives a BRMIX warning, as it starts from neutral atoms. Every run is a single point at a structure that r²SCAN relaxed in our DFT code, in a cell that a learned potential had quenched. A defect's structure is a minimum from a search about one site. It needn't be the lowest there, nor its charge the stable one. The cell has one defect for about 100 O, and a uniform background cancels any charge. Its O are matched to the perfect film's by the least movement, which also names any vacant site, and a distance from the defect is from the nearest of that site and its H. r²SCAN and LAK are meta-GGAs, and HSE06 is a screened hybrid. A quadrupole coupling, as NMR sees it, is C_Q = eQV_zz/h, where V_zz is the largest principal value in size of the electric field gradient at the nucleus, with the atoms at rest and no spin. η is that tensor's asymmetry, from 0 to 1, and near 1 the sign of C_Q means little. Phys. 116, 1328, 2018), the last good to 8%. The cores are frozen, so their polarisation is left out. The atoms described are any H, any hydroxyl's O, the nearest metal to any H on metal and, where electrons are trapped, the nearby metal or pair of metals whose spheres gain most s electrons in r²SCAN. Beside an H, those must also match the metals that hold the electrons in our DFT code. If that leaves no O or no metal, the most changed one is added, which is that within 4 Å whose 1s level the defect moves most, up or down. In, Ga and Zn count as bonded to O within 2.65, 2.35 and 2.5 Å, and to H within 2.45, 2.2 and 2.25, and H to O within 1.3. Against PySCF's r²SCAN with all electrons in 11 small molecules, the gradients at In, Ga and Zn were on average 10 to 12% too small with the usual potentials, and 2 to 4% with semicore ones, which free the next s and p shells. With either they were about 4% too small at O, and 3% too large at H. In four cells of amorphous InGaZnO₄, semicore potentials raised In's by 10%, Ga's by 9% and Zn's by 4%. No value here is corrected for that. In five defects' cells with the usual potentials, a cutoff of 600 eV or four k-points moved an element's in r²SCAN by under 1% on average. No larger cell was tried, and no second code has repeated a film. Against seven measured couplings of Zn, Ga and O in crystalline oxides and hydroxides, r²SCAN's median miss was 20%, which misses our bar of 15%, LAK's 20% and HSE06's 18%. r²SCAN's were 20 to 26% too small at three Ga, 43% at the one Zn, and up to 17% too large at three O. With semicore potentials, which we tried afterwards, its median miss was 18%. We found none at In or H, or in a film."], "members": [{"member": "cell 3, site 120, Ga 28 (4 O)", "r²SCAN": 6.9, "LAK": 7.0, "HSE06": 7.2}, {"member": "cell 3, site 122, Ga 31 (5 O)", "r²SCAN": 12.8, "HSE06": 13.3}, {"member": "cell 3, site 87, Ga 29 (4 O)", "r²SCAN": 27.5, "LAK": 27.8, "HSE06": 28.9}, {"member": "cell 4, site 136, Ga 24 (4 O)", "LAK": 22.4, "HSE06": 23.4}, {"member": "cell 4, site 83, Ga 23 (4 O)", "r²SCAN": 15.8, "LAK": 15.9, "HSE06": 16.4}, {"member": "cell 5, site 118, Ga 22 (4 O)", "r²SCAN": 17.5, "LAK": 17.4, "HSE06": 18.1}, {"member": "cell 6, site 156, Ga 23 (4 O)", "r²SCAN": 18.3, "LAK": 18.3, "HSE06": 19.1}, {"member": "cell 7, site 125, Ga 29 (4 O)", "r²SCAN": 24.5, "LAK": 24.5, "HSE06": 25.8}, {"member": "cell 7, site 139, Ga 34 (4 O)", "r²SCAN": 18.1, "LAK": 18.3, "HSE06": 18.8}, {"member": "cell 8, site 121, Ga 35 (4 O)", "note": "Its form leaves a lasting rearrangement of the film.", "r²SCAN": 11.4, "LAK": 11.5, "HSE06": 12.1}, {"member": "cell 8, site 79, Ga 22 (5 O)", "LAK": 13.4, "HSE06": 13.6}]}]}